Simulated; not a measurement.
{"material": "P in Cu at 500 K", "family": "solutes at the grain boundaries of a chip's metals", "design": {"metal": "Cu", "solute": "P", "kelvin": 500}, "subject": "A solute's segregation to high-angle grain boundaries of a metal", "method": "The DFT code: r²SCAN with PAW at 420 eV and Gaussian smearing of 0.2 eV, extrapolated to none, with spin where the host is Ni, and a starting spin on solutes that may keep one. One solute lies in a cube of 108 atoms, or at one of three high-angle boundaries in a periodic bicrystal of 88 to 100. The learned potential PET-OMat (or PET-MAD, for O and F in Ni) picks up to four sites at each, and DFT relaxes them. The boundaries' widths, the harmonic vibrations and the thermal expansion come from such a potential. White and Coghlan's isotherm combines the sites. Each energy is corrected, from DFT's stress, for the strain that the cell would release if the grain could swell or the boundary widen. The boundary's stiffness is the potential's.", "check_against_measurements": {"summary": "Fourteen pairs, eleven in Cu or Ni and one each in Al, Pt and Nb, were compared with tracer diffusion, Auger spectra, microanalysis and boundary energies (among them Divinski and co-workers' on Ag, Bi, Ge and Ni in Cu), whose methods can differ by 0.3 eV, and by 0.9 for Fe in Cu. The change between two solutes, which was tested only in Cu and Ni, was 0.28 eV off, against 0.46 for predicting no change (in Cu alone, 0.27 against 0.34), with 17 of 18 large changes in the right direction, and our values were on average 0.2 eV too strong, and up to 0.5, or 0.7 for Co in Nb, a metal that isn't offered because one of our boundaries in it is unsound. The measured values were about 0.6 of ours, so the error grows with the strength, and none stronger than −1.1 eV was checked outside Fe. In Fe, which isn't offered, ten pairs did worse than predicting no change (0.55 against 0.35). Six more pairs, whose measurements are probably only bounds, came out 0.2 to 0.7 eV stronger than those, and nothing checks a solute in Ag, the deepest site or the added volume. The clean boundaries' energies, which the reports print, failed a check against hot metals (0.92 J/m² in Cu, against 0.63).", "properties": {"free energy of segregation to the boundaries": {"bar": "missed, with an error in a change of 0.28 eV on the fourteen pairs that we picked after seeing the measurements and before calculating, which is just at the bar and beats the 0.46 of predicting no change, and of 0.47 eV, with 12 of 18 large changes in the right direction, under the rules as first written, where predicting no change gives 0.39", "least_change_taken_as_resolved": "0.55 eV"}}, "failed": {"a clean boundary's energy": "an error in a change of 0.60 in the logarithm, against a bar of 0.30 and 0.50 for predicting no change"}}, "limits": "Three ordered boundaries stand for a polycrystal's. The sites fill independently, so solutes neither attract nor repel one another, beyond their own images 7 to 10 Å away. Whether the solute would dissolve or precipitate isn't tested. A site is set aside if the boundary rebuilds around it and stays so without the solute. In the small cell one grain can slide about 1 Å towards a solute. Such sites are kept, and their number is rough. A solute with no preference comes out near −0.05 eV, since the sites that are counted can make several monolayers. A solute with spin starts from one state in each cell, and no lower one is sought. In test cells of non-magnetic metals, of which only Cu's had a grain boundary, other starts lowered none by more than 0.13 eV, except Co in Au (0.7 eV).", "values": [{"property": "volume that one dissolved atom adds", "value": 1.298, "unit": "Å³"}, {"property": "free energy of segregation to the boundaries", "value": -0.889, "unit": "eV"}, {"property": "segregation energy at the deepest site that was calculated", "value": -1.055, "unit": "eV"}], "free_energy_of_segregation_eV_by_kelvin": {"400": -0.913, "500": -0.889, "600": -0.867, "700": -0.847, "800": -0.831, "900": -0.818}, "report": "Cu is fcc here, with a = 3.577 Å and a bulk modulus of 163 GPa.\nIn the grain, P (in place of one Cu, 12 neighbours at 2.53 Å and the next at 3.60) changes the volume by +1.30 Å³, or +11% of one Cu atom's. The learned potential PET-OMat relaxed that cell, and r²SCAN's forces on it were too small to ask for a further step.\nThe energy to move one P from the grain to each site, without vibrations, so that a negative one attracts it. The learned potential PET-OMat picked and first relaxed these sites, and r²SCAN in the DFT code relaxed them further wherever its forces asked for that. A site's number names a place in that clean boundary, and is the same for every solute in this metal. Its count can take in other sites that are nearly alike.\n  Σ5(210) tilt, clean 1.04 J/m² at 0 K:\n    -1.05 eV, counted as 14.0 sites/nm² (in place of one Cu, 0.3 Å from site 1, with like sites only 2.27 Å apart, 9 neighbours at 2.21–2.51 Å and the next at 3.29)\n    -0.96 eV, counted as 7.0 sites/nm² (interstitial, 9 neighbours at 2.21–2.57 Å and the next at 2.97)\n    -0.64 eV, counted as 7.0 sites/nm² (interstitial, 11 neighbours at 2.28–3.02 Å and the next at 3.35)\n  Σ9(221) tilt, clean 0.86 J/m² at 0 K:\n    -0.62 eV, counted as 10.4 sites/nm² (in place of one Cu, 0.1 Å from site 1, with like sites only 2.53 Å apart, 10 neighbours at 2.30–2.56 Å and the next at 3.50)\n    -0.43 eV, counted as 10.4 sites/nm² (interstitial, with like sites only 2.52 Å apart, 8 neighbours at 2.16–2.32 Å and the next at 3.17)\n    -0.41 eV, counted as 5.2 sites/nm² (in place of one Cu, 0.2 Å from site 3, with like sites only 2.53 Å apart, 10 neighbours at 2.30–2.60 Å and the next at 3.40)\n    -0.37 eV, counted as 5.2 sites/nm² (in place of one Cu, 0.2 Å from site 4, with like sites only 2.53 Å apart, 10 neighbours at 2.31–2.56 Å and the next at 3.30)\n    Sites set aside, since the metal stayed rebuilt in the potential once the solute was gone: 4.\n  Σ5(100) twist, clean 0.87 J/m² at 0 K:\n    -0.65 eV, counted as 12.5 sites/nm² (interstitial, with like sites only 2.59 Å apart, 9 neighbours at 2.21–2.47 Å and the next at 3.11)\n    -0.59 eV, counted as 25.0 sites/nm² (in place of one Cu, 0.3 Å from site 1, with like sites only 2.35 Å apart, 9 neighbours at 2.28–2.48 Å and the next at 3.13)\n    -0.27 eV, counted as 25.0 sites/nm² (interstitial, with like sites only 2.59 Å apart, 9 neighbours at 2.18–2.51 Å and the next at 3.22)\n    Sites set aside, since the metal stayed rebuilt in the potential once the solute was gone: 1.\nTo the three boundaries together, at 500 K and a quarter of a monolayer, the free energy of segregation is -0.89 eV. It would be -0.95 without the vibrations and thermal expansion, which are the learned potential's, on the structures that it relaxed.\nThe isotherm gives every solute a lone atom's energy, even on neighbouring sites. If only every second one could fill where like sites are marked as close, and no site but those listed, the free energy would be -0.78 eV.", "cells": [{"cell": "clean grain", "dft_version": "0.2.0", "k_mesh": [6, 6, 6], "energy_eV": -716173.368090774, "stress_GPa": [[-0.0239, 0.0, -0.0], [0.0, -0.0239, -0.0], [-0.0, -0.0, -0.0239]], "total_site_moment_bohr_magnetons": 0.0, "start_made_by": "the ideal lattice", "start_angstrom": {"symbols": ["Cu", "Cu", "Cu", "Cu", "Cu", "Cu", "Cu", "Cu", "Cu", "Cu", "Cu", "Cu", "Cu", "Cu", "Cu", "Cu", "Cu", "Cu", "Cu", "Cu", "Cu", "Cu", "Cu", "Cu", "Cu", "Cu", "Cu", "Cu", "Cu", "Cu", "Cu", "Cu", "Cu", "Cu", "Cu", "Cu", "Cu", "Cu", "Cu", "Cu", "Cu", "Cu", "Cu", "Cu", "Cu", "Cu", "Cu", "Cu", "Cu", "Cu", "Cu", "Cu", "Cu", "Cu", "Cu", "Cu", "Cu", "Cu", "Cu", "Cu", "Cu", "Cu", "Cu", "Cu", "Cu", "Cu", "Cu", "Cu", "Cu", "Cu", "Cu", "Cu", "Cu", "Cu", "Cu", "Cu", "Cu", "Cu", "Cu", "Cu", "Cu", "Cu", "Cu", "Cu", "Cu", "Cu", "Cu", "Cu", "Cu", "Cu", "Cu", "Cu", "Cu", "Cu", "Cu", "Cu", "Cu", "Cu", "Cu", "Cu", "Cu", "Cu", "Cu", "Cu", "Cu", "Cu", "Cu", "Cu"], "cell": [[10.7304, 0.0, 0.0], [0.0, 10.7304, 0.0], [0.0, 0.0, 10.7304]], "positions": [[0.0, 0.0, 0.0], [0.0, 1.7884, 1.7884], [1.7884, 0.0, 1.7884], [1.7884, 1.7884, 0.0], [0.0, 0.0, 3.5768], [0.0, 1.7884, 5.3652], [1.7884, 0.0, 5.3652], [1.7884, 1.7884, 3.5768], [0.0, 0.0, 7.1536], [0.0, 1.7884, 8.942], [1.7884, 0.0, 8.942], [1.7884, 1.7884, 7.1536], [0.0, 3.5768, 0.0], [0.0, 5.3652, 1.7884], [1.7884, 3.5768, 1.7884], [1.7884, 5.3652, 0.0], [0.0, 3.5768, 3.5768], [0.0, 5.3652, 5.3652], [1.7884, 3.5768, 5.3652], [1.7884, 5.3652, 3.5768], [0.0, 3.5768, 7.1536], [0.0, 5.3652, 8.942], [1.7884, 3.5768, 8.942], [1.7884, 5.3652, 7.1536], [0.0, 7.1536, 0.0], [0.0, 8.942, 1.7884], [1.7884, 7.1536, 1.7884], [1.7884, 8.942, 0.0], [0.0, 7.1536, 3.5768], [0.0, 8.942, 5.3652], [1.7884, 7.1536, 5.3652], [1.7884, 8.942, 3.5768], [0.0, 7.1536, 7.1536], [0.0, 8.942, 8.942], [1.7884, 7.1536, 8.942], [1.7884, 8.942, 7.1536], [3.5768, 0.0, 0.0], [3.5768, 1.7884, 1.7884], [5.3652, 0.0, 1.7884], [5.3652, 1.7884, 0.0], [3.5768, 0.0, 3.5768], [3.5768, 1.7884, 5.3652], [5.3652, 0.0, 5.3652], [5.3652, 1.7884, 3.5768], [3.5768, 0.0, 7.1536], [3.5768, 1.7884, 8.942], [5.3652, 0.0, 8.942], [5.3652, 1.7884, 7.1536], [3.5768, 3.5768, 0.0], [3.5768, 5.3652, 1.7884], [5.3652, 3.5768, 1.7884], [5.3652, 5.3652, 0.0], [3.5768, 3.5768, 3.5768], [3.5768, 5.3652, 5.3652], [5.3652, 3.5768, 5.3652], [5.3652, 5.3652, 3.5768], [3.5768, 3.5768, 7.1536], [3.5768, 5.3652, 8.942], [5.3652, 3.5768, 8.942], [5.3652, 5.3652, 7.1536], [3.5768, 7.1536, 0.0], [3.5768, 8.942, 1.7884], [5.3652, 7.1536, 1.7884], [5.3652, 8.942, 0.0], [3.5768, 7.1536, 3.5768], [3.5768, 8.942, 5.3652], [5.3652, 7.1536, 5.3652], [5.3652, 8.942, 3.5768], [3.5768, 7.1536, 7.1536], [3.5768, 8.942, 8.942], [5.3652, 7.1536, 8.942], [5.3652, 8.942, 7.1536], [7.1536, 0.0, 0.0], [7.1536, 1.7884, 1.7884], [8.942, 0.0, 1.7884], [8.942, 1.7884, 0.0], [7.1536, 0.0, 3.5768], [7.1536, 1.7884, 5.3652], [8.942, 0.0, 5.3652], [8.942, 1.7884, 3.5768], [7.1536, 0.0, 7.1536], [7.1536, 1.7884, 8.942], [8.942, 0.0, 8.942], [8.942, 1.7884, 7.1536], [7.1536, 3.5768, 0.0], [7.1536, 5.3652, 1.7884], [8.942, 3.5768, 1.7884], [8.942, 5.3652, 0.0], [7.1536, 3.5768, 3.5768], [7.1536, 5.3652, 5.3652], [8.942, 3.5768, 5.3652], [8.942, 5.3652, 3.5768], [7.1536, 3.5768, 7.1536], [7.1536, 5.3652, 8.942], [8.942, 3.5768, 8.942], [8.942, 5.3652, 7.1536], [7.1536, 7.1536, 0.0], [7.1536, 8.942, 1.7884], [8.942, 7.1536, 1.7884], [8.942, 8.942, 0.0], [7.1536, 7.1536, 3.5768], [7.1536, 8.942, 5.3652], [8.942, 7.1536, 5.3652], [8.942, 8.942, 3.5768], [7.1536, 7.1536, 7.1536], [7.1536, 8.942, 8.942], [8.942, 7.1536, 8.942], [8.942, 8.942, 7.1536]]}, "relaxed_by_dft_angstrom": {"symbols": ["Cu", "Cu", "Cu", "Cu", "Cu", "Cu", "Cu", "Cu", "Cu", "Cu", "Cu", "Cu", "Cu", "Cu", "Cu", "Cu", "Cu", "Cu", "Cu", "Cu", "Cu", "Cu", "Cu", "Cu", "Cu", "Cu", "Cu", "Cu", "Cu", "Cu", "Cu", "Cu", "Cu", "Cu", "Cu", "Cu", "Cu", "Cu", "Cu", "Cu", "Cu", "Cu", "Cu", "Cu", "Cu", "Cu", "Cu", "Cu", "Cu", "Cu", "Cu", "Cu", "Cu", "Cu", "Cu", "Cu", "Cu", "Cu", "Cu", "Cu", "Cu", "Cu", "Cu", "Cu", "Cu", "Cu", "Cu", "Cu", "Cu", "Cu", "Cu", "Cu", "Cu", "Cu", "Cu", "Cu", "Cu", "Cu", "Cu", "Cu", "Cu", "Cu", "Cu", "Cu", "Cu", "Cu", "Cu", "Cu", "Cu", "Cu", "Cu", "Cu", "Cu", "Cu", "Cu", "Cu", "Cu", "Cu", "Cu", "Cu", "Cu", "Cu", "Cu", "Cu", "Cu", "Cu", "Cu", "Cu"], "cell": [[10.7304, 0.0, 0.0], [0.0, 10.7304, 0.0], [0.0, 0.0, 10.7304]], "positions": [[-0.0, -0.0, -0.0], [-0.0, 1.7884, 1.7884], [1.7884, -0.0, 1.7884], [1.7884, 1.7884, -0.0], [-0.0, -0.0, 3.5768], [-0.0, 1.7884, 5.3652], [1.7884, -0.0, 5.3652], [1.7884, 1.7884, 3.5768], [-0.0, -0.0, 7.1536], [-0.0, 1.7884, 8.942], [1.7884, -0.0, 8.942], [1.7884, 1.7884, 7.1536], [-0.0, 3.5768, -0.0], [-0.0, 5.3652, 1.7884], [1.7884, 3.5768, 1.7884], [1.7884, 5.3652, -0.0], [-0.0, 3.5768, 3.5768], [-0.0, 5.3652, 5.3652], [1.7884, 3.5768, 5.3652], [1.7884, 5.3652, 3.5768], [-0.0, 3.5768, 7.1536], [-0.0, 5.3652, 8.942], [1.7884, 3.5768, 8.942], [1.7884, 5.3652, 7.1536], [-0.0, 7.1536, -0.0], [-0.0, 8.942, 1.7884], [1.7884, 7.1536, 1.7884], [1.7884, 8.942, -0.0], [-0.0, 7.1536, 3.5768], [-0.0, 8.942, 5.3652], [1.7884, 7.1536, 5.3652], [1.7884, 8.942, 3.5768], [-0.0, 7.1536, 7.1536], [-0.0, 8.942, 8.942], [1.7884, 7.1536, 8.942], [1.7884, 8.942, 7.1536], [3.5768, -0.0, -0.0], [3.5768, 1.7884, 1.7884], [5.3652, -0.0, 1.7884], [5.3652, 1.7884, -0.0], [3.5768, -0.0, 3.5768], [3.5768, 1.7884, 5.3652], [5.3652, -0.0, 5.3652], [5.3652, 1.7884, 3.5768], [3.5768, -0.0, 7.1536], [3.5768, 1.7884, 8.942], [5.3652, -0.0, 8.942], [5.3652, 1.7884, 7.1536], [3.5768, 3.5768, -0.0], [3.5768, 5.3652, 1.7884], [5.3652, 3.5768, 1.7884], [5.3652, 5.3652, -0.0], [3.5768, 3.5768, 3.5768], [3.5768, 5.3652, 5.3652], [5.3652, 3.5768, 5.3652], [5.3652, 5.3652, 3.5768], [3.5768, 3.5768, 7.1536], [3.5768, 5.3652, 8.942], [5.3652, 3.5768, 8.942], [5.3652, 5.3652, 7.1536], [3.5768, 7.1536, -0.0], [3.5768, 8.942, 1.7884], [5.3652, 7.1536, 1.7884], [5.3652, 8.942, -0.0], [3.5768, 7.1536, 3.5768], [3.5768, 8.942, 5.3652], [5.3652, 7.1536, 5.3652], [5.3652, 8.942, 3.5768], [3.5768, 7.1536, 7.1536], [3.5768, 8.942, 8.942], [5.3652, 7.1536, 8.942], [5.3652, 8.942, 7.1536], [7.1536, -0.0, -0.0], [7.1536, 1.7884, 1.7884], [8.942, -0.0, 1.7884], [8.942, 1.7884, -0.0], [7.1536, -0.0, 3.5768], [7.1536, 1.7884, 5.3652], [8.942, -0.0, 5.3652], [8.942, 1.7884, 3.5768], [7.1536, -0.0, 7.1536], [7.1536, 1.7884, 8.942], [8.942, -0.0, 8.942], [8.942, 1.7884, 7.1536], [7.1536, 3.5768, -0.0], [7.1536, 5.3652, 1.7884], [8.942, 3.5768, 1.7884], [8.942, 5.3652, -0.0], [7.1536, 3.5768, 3.5768], [7.1536, 5.3652, 5.3652], [8.942, 3.5768, 5.3652], [8.942, 5.3652, 3.5768], [7.1536, 3.5768, 7.1536], [7.1536, 5.3652, 8.942], [8.942, 3.5768, 8.942], [8.942, 5.3652, 7.1536], [7.1536, 7.1536, -0.0], [7.1536, 8.942, 1.7884], [8.942, 7.1536, 1.7884], [8.942, 8.942, -0.0], [7.1536, 7.1536, 3.5768], [7.1536, 8.942, 5.3652], [8.942, 7.1536, 5.3652], [8.942, 8.942, 3.5768], [7.1536, 7.1536, 7.1536], [7.1536, 8.942, 8.942], [8.942, 7.1536, 8.942], [8.942, 8.942, 7.1536]]}}, {"cell": "grain with one P", "site": "in place of one Cu, 12 neighbours at 2.53 Å and the next at 3.60", "energy_from_the_grain_eV": 0.0, "k_mesh": [6, 6, 6], "energy_eV": -710301.221364033, "stress_GPa": [[-0.1954, 0.0, -0.0], [0.0, -0.1954, -0.0], [-0.0, -0.0, -0.1954]], "total_site_moment_bohr_magnetons": 0.0, "start_made_by": "relaxation in the learned potential PET-OMat", "start_angstrom": {"symbols": ["P", "Cu", "Cu", "Cu", "Cu", "Cu", "Cu", "Cu", "Cu", "Cu", "Cu", "Cu", "Cu", "Cu", "Cu", "Cu", "Cu", "Cu", "Cu", "Cu", "Cu", "Cu", "Cu", "Cu", "Cu", "Cu", "Cu", "Cu", "Cu", "Cu", "Cu", "Cu", "Cu", "Cu", "Cu", "Cu", "Cu", "Cu", "Cu", "Cu", "Cu", "Cu", "Cu", "Cu", "Cu", "Cu", "Cu", "Cu", "Cu", "Cu", "Cu", "Cu", "Cu", "Cu", "Cu", "Cu", "Cu", "Cu", "Cu", "Cu", "Cu", "Cu", "Cu", "Cu", "Cu", "Cu", "Cu", "Cu", "Cu", "Cu", "Cu", "Cu", "Cu", "Cu", "Cu", "Cu", "Cu", "Cu", "Cu", "Cu", "Cu", "Cu", "Cu", "Cu", "Cu", "Cu", "Cu", "Cu", "Cu", "Cu", "Cu", "Cu", "Cu", "Cu", "Cu", "Cu", "Cu", "Cu", "Cu", "Cu", "Cu", "Cu", "Cu", "Cu", "Cu", "Cu", "Cu", "Cu"], "cell": [[10.7304, 0.0, 0.0], [0.0, 10.7304, 0.0], [0.0, 0.0, 10.7304]], "positions": [[0.001141, 0.002503, 0.005775], [0.001141, 1.788671, 1.791943], [1.78731, 0.002503, 1.791943], [1.78731, 1.788671, 0.005775], [0.001141, 0.002503, 3.610158], [0.001141, 1.798196, 5.370975], [1.796834, 0.002503, 5.370975], [1.789935, 1.791297, 3.582733], [0.001141, 0.002503, 7.131792], [0.001141, 1.788671, 8.950007], [1.78731, 0.002503, 8.950007], [1.789935, 1.791297, 7.159217], [0.001141, 3.606886, 0.005775], [0.001141, 5.367703, 1.801468], [1.789935, 3.579461, 1.794569], [1.796834, 5.367703, 0.005775], [0.001141, 3.576692, 3.579964], [0.001141, 5.367703, 5.370975], [1.790446, 3.580263, 5.370975], [1.790446, 5.367703, 3.583535], [0.001141, 3.576692, 7.161986], [0.001141, 5.367703, 8.940482], [1.789935, 3.579461, 8.947381], [1.790446, 5.367703, 7.158415], [0.001141, 7.12852, 0.005775], [0.001141, 8.946735, 1.791943], [1.789935, 7.155945, 1.794569], [1.78731, 8.946735, 0.005775], [0.001141, 7.158714, 3.579964], [0.001141, 8.93721, 5.370975], [1.790446, 7.155143, 5.370975], [1.789935, 8.944109, 3.582733], [0.001141, 7.158714, 7.161986], [0.001141, 8.946735, 8.950007], [1.789935, 7.155945, 8.947381], [1.789935, 8.944109, 7.159217], [3.605524, 0.002503, 0.005775], [3.578099, 1.791297, 1.794569], [5.366341, 0.002503, 1.801468], [5.366341, 1.798196, 0.005775], [3.57533, 0.002503, 3.579964], [3.578902, 1.791807, 5.370975], [5.366341, 0.002503, 5.370975], [5.366341, 1.791807, 3.583535], [3.57533, 0.002503, 7.161986], [3.578099, 1.791297, 8.947381], [5.366341, 0.002503, 8.940482], [5.366341, 1.791807, 7.158415], [3.57533, 3.576692, 0.005775], [3.578902, 5.367703, 1.795079], [5.366341, 3.580263, 1.795079], [5.366341, 5.367703, 0.005775], [3.579005, 3.580367, 3.583639], [3.578575, 5.367703, 5.370975], [5.366341, 3.579936, 5.370975], [5.366341, 5.367703, 3.583208], [3.579005, 3.580367, 7.158311], [3.578902, 5.367703, 8.946871], [5.366341, 3.580263, 8.946871], [5.366341, 5.367703, 7.158742], [3.57533, 7.158714, 0.005775], [3.578099, 8.944109, 1.794569], [5.366341, 7.155143, 1.795079], [5.366341, 8.93721, 0.005775], [3.579005, 7.155039, 3.583639], [3.578902, 8.943599, 5.370975], [5.366341, 7.15547, 5.370975], [5.366341, 8.943599, 3.583535], [3.579005, 7.155039, 7.158311], [3.578099, 8.944109, 8.947381], [5.366341, 7.155143, 8.946871], [5.366341, 8.943599, 7.158415], [7.127159, 0.002503, 0.005775], [7.154584, 1.791297, 1.794569], [8.945373, 0.002503, 1.791943], [8.945373, 1.788671, 0.005775], [7.157353, 0.002503, 3.579964], [7.153781, 1.791807, 5.370975], [8.935849, 0.002503, 5.370975], [8.942748, 1.791297, 3.582733], [7.157353, 0.002503, 7.161986], [7.154584, 1.791297, 8.947381], [8.945373, 0.002503, 8.950007], [8.942748, 1.791297, 7.159217], [7.157353, 3.576692, 0.005775], [7.153781, 5.367703, 1.795079], [8.942748, 3.579461, 1.794569], [8.935849, 5.367703, 0.005775], [7.153678, 3.580367, 3.583639], [7.154108, 5.367703, 5.370975], [8.942237, 3.580263, 5.370975], [8.942237, 5.367703, 3.583535], [7.153678, 3.580367, 7.158311], [7.153781, 5.367703, 8.946871], [8.942748, 3.579461, 8.947381], [8.942237, 5.367703, 7.158415], [7.157353, 7.158714, 0.005775], [7.154584, 8.944109, 1.794569], [8.942748, 7.155945, 1.794569], [8.945373, 8.946735, 0.005775], [7.153678, 7.155039, 3.583639], [7.153781, 8.943599, 5.370975], [8.942237, 7.155143, 5.370975], [8.942748, 8.944109, 3.582733], [7.153678, 7.155039, 7.158311], [7.154584, 8.944109, 8.947381], [8.942748, 7.155945, 8.947381], [8.942748, 8.944109, 7.159217]]}, "relaxed_by_dft_angstrom": {"symbols": ["P", "Cu", "Cu", "Cu", "Cu", "Cu", "Cu", "Cu", "Cu", "Cu", "Cu", "Cu", "Cu", "Cu", "Cu", "Cu", "Cu", "Cu", "Cu", "Cu", "Cu", "Cu", "Cu", "Cu", "Cu", "Cu", "Cu", "Cu", "Cu", "Cu", "Cu", "Cu", "Cu", "Cu", "Cu", "Cu", "Cu", "Cu", "Cu", "Cu", "Cu", "Cu", "Cu", "Cu", "Cu", "Cu", "Cu", "Cu", "Cu", "Cu", "Cu", "Cu", "Cu", "Cu", "Cu", "Cu", "Cu", "Cu", "Cu", "Cu", "Cu", "Cu", "Cu", "Cu", "Cu", "Cu", "Cu", "Cu", "Cu", "Cu", "Cu", "Cu", "Cu", "Cu", "Cu", "Cu", "Cu", "Cu", "Cu", "Cu", "Cu", "Cu", "Cu", "Cu", "Cu", "Cu", "Cu", "Cu", "Cu", "Cu", "Cu", "Cu", "Cu", "Cu", "Cu", "Cu", "Cu", "Cu", "Cu", "Cu", "Cu", "Cu", "Cu", "Cu", "Cu", "Cu", "Cu", "Cu"], "cell": [[10.7304, 0.0, 0.0], [0.0, 10.7304, 0.0], [0.0, 0.0, 10.7304]], "positions": [[0.001141, 0.002503, 0.005775], [0.001141, 1.788671, 1.791943], [1.78731, 0.002503, 1.791943], [1.78731, 1.788671, 0.005775], [0.001141, 0.002503, 3.610158], [0.001141, 1.798196, 5.370975], [1.796834, 0.002503, 5.370975], [1.789935, 1.791297, 3.582733], [0.001141, 0.002503, 7.131792], [0.001141, 1.788671, 8.950007], [1.78731, 0.002503, 8.950007], [1.789935, 1.791297, 7.159217], [0.001141, 3.606886, 0.005775], [0.001141, 5.367703, 1.801468], [1.789935, 3.579461, 1.794569], [1.796834, 5.367703, 0.005775], [0.001141, 3.576692, 3.579964], [0.001141, 5.367703, 5.370975], [1.790446, 3.580263, 5.370975], [1.790446, 5.367703, 3.583535], [0.001141, 3.576692, 7.161986], [0.001141, 5.367703, 8.940482], [1.789935, 3.579461, 8.947381], [1.790446, 5.367703, 7.158415], [0.001141, 7.12852, 0.005775], [0.001141, 8.946735, 1.791943], [1.789935, 7.155945, 1.794569], [1.78731, 8.946735, 0.005775], [0.001141, 7.158714, 3.579964], [0.001141, 8.93721, 5.370975], [1.790446, 7.155143, 5.370975], [1.789935, 8.944109, 3.582733], [0.001141, 7.158714, 7.161986], [0.001141, 8.946735, 8.950007], [1.789935, 7.155945, 8.947381], [1.789935, 8.944109, 7.159217], [3.605524, 0.002503, 0.005775], [3.578099, 1.791297, 1.794569], [5.366341, 0.002503, 1.801468], [5.366341, 1.798196, 0.005775], [3.57533, 0.002503, 3.579964], [3.578901, 1.791807, 5.370975], [5.366341, 0.002503, 5.370975], [5.366341, 1.791807, 3.583535], [3.57533, 0.002503, 7.161986], [3.578099, 1.791297, 8.947381], [5.366341, 0.002503, 8.940482], [5.366341, 1.791807, 7.158415], [3.57533, 3.576692, 0.005775], [3.578901, 5.367703, 1.795079], [5.366341, 3.580263, 1.795079], [5.366341, 5.367703, 0.005775], [3.579005, 3.580367, 3.583639], [3.578574, 5.367703, 5.370975], [5.366341, 3.579936, 5.370975], [5.366341, 5.367703, 3.583208], [3.579005, 3.580367, 7.158311], [3.578901, 5.367703, 8.946871], [5.366341, 3.580263, 8.946871], [5.366341, 5.367703, 7.158742], [3.57533, 7.158714, 0.005775], [3.578099, 8.944109, 1.794569], [5.366341, 7.155143, 1.795079], [5.366341, 8.93721, 0.005775], [3.579005, 7.155039, 3.583639], [3.578901, 8.943599, 5.370975], [5.366341, 7.15547, 5.370975], [5.366341, 8.943599, 3.583535], [3.579005, 7.155039, 7.158311], [3.578099, 8.944109, 8.947381], [5.366341, 7.155143, 8.946871], [5.366341, 8.943599, 7.158415], [7.127158, 0.002503, 0.005775], [7.154583, 1.791297, 1.794569], [8.945373, 0.002503, 1.791943], [8.945373, 1.788671, 0.005775], [7.157353, 0.002503, 3.579964], [7.153781, 1.791807, 5.370975], [8.935848, 0.002503, 5.370975], [8.942748, 1.791297, 3.582733], [7.157353, 0.002503, 7.161986], [7.154583, 1.791297, 8.947381], [8.945373, 0.002503, 8.950007], [8.942748, 1.791297, 7.159217], [7.157353, 3.576692, 0.005775], [7.153781, 5.367703, 1.795079], [8.942748, 3.579461, 1.794569], [8.935848, 5.367703, 0.005775], [7.153678, 3.580367, 3.583639], [7.154108, 5.367703, 5.370975], [8.942237, 3.580263, 5.370975], [8.942237, 5.367703, 3.583535], [7.153678, 3.580367, 7.158311], [7.153781, 5.367703, 8.946871], [8.942748, 3.579461, 8.947381], [8.942237, 5.367703, 7.158415], [7.157353, 7.158714, 0.005775], [7.154583, 8.944109, 1.794569], [8.942748, 7.155945, 1.794569], [8.945373, 8.946735, 0.005775], [7.153678, 7.155039, 3.583639], [7.153781, 8.943599, 5.370975], [8.942237, 7.155143, 5.370975], [8.942748, 8.944109, 3.582733], [7.153678, 7.155039, 7.158311], [7.154583, 8.944109, 8.947381], [8.942748, 7.155945, 8.947381], [8.942748, 8.944109, 7.159217]]}}, {"cell": "clean Σ5(210) tilt boundary", "dft_version": "0.2.0", "k_mesh": [5, 4, 2], "energy_eV": -583541.2245810655, "stress_GPa": [[1.6863, 0.0022, -0.0422], [0.0022, 2.2322, -0.0148], [-0.0422, -0.0148, 0.4077]], "total_site_moment_bohr_magnetons": 0.0, "start_made_by": "relaxation in the learned potential PET-OMat", "start_angstrom": {"symbols": ["Cu", "Cu", "Cu", "Cu", "Cu", "Cu", "Cu", "Cu", "Cu", "Cu", "Cu", "Cu", "Cu", "Cu", "Cu", "Cu", "Cu", "Cu", "Cu", "Cu", "Cu", "Cu", "Cu", "Cu", "Cu", "Cu", "Cu", "Cu", "Cu", "Cu", "Cu", "Cu", "Cu", "Cu", "Cu", "Cu", "Cu", "Cu", "Cu", "Cu", "Cu", "Cu", "Cu", "Cu", "Cu", "Cu", "Cu", "Cu", "Cu", "Cu", "Cu", "Cu", "Cu", "Cu", "Cu", "Cu", "Cu", "Cu", "Cu", "Cu", "Cu", "Cu", "Cu", "Cu", "Cu", "Cu", "Cu", "Cu", "Cu", "Cu", "Cu", "Cu", "Cu", "Cu", "Cu", "Cu", "Cu", "Cu", "Cu", "Cu", "Cu", "Cu", "Cu", "Cu", "Cu", "Cu", "Cu", "Cu"], "cell": [[7.1536, 0.0, 0.0], [0.0, 7.997968, -0.0], [1.758593, 0.866447, 18.300013]], "positions": [[3.562939, 0.94351, 14.136372], [5.345896, 2.512504, 15.267033], [3.558247, 4.099285, 15.811182], [3.557075, 1.659672, 16.693875], [5.344671, 3.305756, 17.542357], [7.162472, 0.019972, 0.011272], [1.796867, 1.599619, 0.7802], [3.584463, 3.245703, 1.628682], [3.583291, 0.806091, 2.511375], [1.795642, 2.392871, 3.055524], [1.790199, 7.960849, 4.186185], [5.35631, 2.478692, 12.999108], [3.5673, 4.066663, 12.468196], [3.568505, 1.630725, 11.571535], [5.35801, 3.269943, 10.727348], [1.781552, 0.850951, 9.980081], [3.570769, 2.452688, 9.161279], [5.359986, 4.054424, 8.342476], [1.783528, 1.635432, 7.595209], [3.573033, 3.27465, 6.751022], [3.574239, 0.838712, 5.854361], [1.785228, 2.426683, 5.32345], [5.351339, 4.942494, 14.136372], [7.134296, 6.511488, 15.267033], [5.346647, 8.098268, 15.811182], [5.345475, 5.658656, 16.693875], [7.133071, 7.30474, 17.542357], [1.797272, 4.018956, 0.011272], [3.585267, 5.598603, 0.7802], [5.372863, 7.244687, 1.628682], [5.371691, 4.805074, 2.511375], [3.584042, 6.391855, 3.055524], [3.578599, 3.961865, 4.186185], [7.14471, 6.477676, 12.999108], [5.3557, 8.065647, 12.468196], [5.356905, 5.629709, 11.571535], [7.14641, 7.268927, 10.727348], [3.569952, 4.849935, 9.980081], [5.359169, 6.451671, 9.161279], [7.148386, 8.053408, 8.342476], [3.571928, 5.634416, 7.595209], [5.361433, 7.273634, 6.751022], [5.362639, 4.837696, 5.854361], [3.573628, 6.425667, 5.32345], [7.139739, 0.94351, 14.136372], [1.769096, 2.512504, 15.267033], [7.135047, 4.099285, 15.811182], [7.133875, 1.659672, 16.693875], [1.767871, 3.305756, 17.542357], [3.585672, 0.019972, 0.011272], [5.373667, 1.599619, 0.7802], [7.161263, 3.245703, 1.628682], [7.160091, 0.806091, 2.511375], [5.372442, 2.392871, 3.055524], [5.366999, 7.960849, 4.186185], [1.77951, 2.478692, 12.999108], [7.1441, 4.066663, 12.468196], [7.145305, 1.630725, 11.571535], [1.78121, 3.269943, 10.727348], [5.358352, 0.850951, 9.980081], [7.147569, 2.452688, 9.161279], [1.783186, 4.054424, 8.342476], [5.360328, 1.635432, 7.595209], [7.149833, 3.27465, 6.751022], [7.151039, 0.838712, 5.854361], [5.362028, 2.426683, 5.32345], [1.774539, 4.942494, 14.136372], [3.557496, 6.511488, 15.267033], [1.769847, 8.098268, 15.811182], [1.768675, 5.658656, 16.693875], [3.556271, 7.30474, 17.542357], [5.374072, 4.018956, 0.011272], [7.162067, 5.598603, 0.7802], [1.796063, 7.244687, 1.628682], [1.794891, 4.805074, 2.511375], [7.160842, 6.391855, 3.055524], [7.155399, 3.961865, 4.186185], [3.56791, 6.477676, 12.999108], [1.7789, 8.065647, 12.468196], [1.780105, 5.629709, 11.571535], [3.56961, 7.268927, 10.727348], [7.146752, 4.849935, 9.980081], [1.782369, 6.451671, 9.161279], [3.571586, 8.053408, 8.342476], [7.148728, 5.634416, 7.595209], [1.784633, 7.273634, 6.751022], [1.785839, 4.837696, 5.854361], [7.150428, 6.425667, 5.32345]]}, "relaxed_by_dft_angstrom": {"symbols": ["Cu", "Cu", "Cu", "Cu", "Cu", "Cu", "Cu", "Cu", "Cu", "Cu", "Cu", "Cu", "Cu", "Cu", "Cu", "Cu", "Cu", "Cu", "Cu", "Cu", "Cu", "Cu", "Cu", "Cu", "Cu", "Cu", "Cu", "Cu", "Cu", "Cu", "Cu", "Cu", "Cu", "Cu", "Cu", "Cu", "Cu", "Cu", "Cu", "Cu", "Cu", "Cu", "Cu", "Cu", "Cu", "Cu", "Cu", "Cu", "Cu", "Cu", "Cu", "Cu", "Cu", "Cu", "Cu", "Cu", "Cu", "Cu", "Cu", "Cu", "Cu", "Cu", "Cu", "Cu", "Cu", "Cu", "Cu", "Cu", "Cu", "Cu", "Cu", "Cu", "Cu", "Cu", "Cu", "Cu", "Cu", "Cu", "Cu", "Cu", "Cu", "Cu", "Cu", "Cu", "Cu", "Cu", "Cu", "Cu"], "cell": [[7.1536, 0.0, 0.0], [0.0, 7.997968, 0.0], [1.758593, 0.866447, 18.300013]], "positions": [[3.562939, 0.94351, 14.136372], [5.345896, 2.512504, 15.267033], [3.558247, 4.099284, 15.811182], [3.557075, 1.659672, 16.693875], [5.344671, 3.305756, 17.542357], [7.162473, 0.019972, 0.011272], [1.796867, 1.599619, 0.7802], [3.584463, 3.245703, 1.628682], [3.583291, 0.806091, 2.511375], [1.795642, 2.392871, 3.055524], [1.790199, 7.960849, 4.186185], [5.35631, 2.478692, 12.999108], [3.5673, 4.066663, 12.468196], [3.568505, 1.630725, 11.571535], [5.35801, 3.269943, 10.727348], [1.781552, 0.850951, 9.980081], [3.570769, 2.452687, 9.161279], [5.359986, 4.054424, 8.342476], [1.783528, 1.635432, 7.595209], [3.573033, 3.27465, 6.751022], [3.574239, 0.838712, 5.854361], [1.785228, 2.426683, 5.32345], [5.351339, 4.942494, 14.136372], [7.134296, 6.511488, 15.267033], [5.346647, 8.098268, 15.811182], [5.345475, 5.658656, 16.693875], [7.133071, 7.30474, 17.542357], [1.797273, 4.018956, 0.011272], [3.585267, 5.598603, 0.7802], [5.372863, 7.244687, 1.628682], [5.371691, 4.805075, 2.511375], [3.584042, 6.391855, 3.055524], [3.578599, 3.961865, 4.186185], [7.14471, 6.477676, 12.999108], [5.3557, 8.065647, 12.468196], [5.356905, 5.629709, 11.571535], [7.14641, 7.268927, 10.727348], [3.569952, 4.849935, 9.980081], [5.359169, 6.451672, 9.161279], [7.148386, 8.053408, 8.342476], [3.571928, 5.634416, 7.595209], [5.361433, 7.273634, 6.751022], [5.362639, 4.837696, 5.854361], [3.573628, 6.425667, 5.32345], [7.139739, 0.94351, 14.136372], [1.769096, 2.512504, 15.267033], [7.135047, 4.099284, 15.811182], [7.133875, 1.659672, 16.693875], [1.767871, 3.305756, 17.542357], [3.585673, 0.019972, 0.011272], [5.373667, 1.599619, 0.7802], [7.161263, 3.245703, 1.628682], [7.160091, 0.806091, 2.511375], [5.372442, 2.392871, 3.055524], [5.366999, 7.960849, 4.186185], [1.77951, 2.478692, 12.999108], [7.1441, 4.066663, 12.468196], [7.145305, 1.630725, 11.571535], [1.78121, 3.269943, 10.727348], [5.358352, 0.850951, 9.980081], [7.147569, 2.452687, 9.161279], [1.783186, 4.054424, 8.342476], [5.360328, 1.635432, 7.595209], [7.149833, 3.27465, 6.751022], [7.151039, 0.838712, 5.854361], [5.362028, 2.426683, 5.32345], [1.774539, 4.942494, 14.136372], [3.557496, 6.511488, 15.267033], [1.769847, 8.098268, 15.811182], [1.768675, 5.658656, 16.693875], [3.556271, 7.30474, 17.542357], [5.374073, 4.018956, 0.011272], [7.162067, 5.598603, 0.7802], [1.796063, 7.244687, 1.628682], [1.794891, 4.805075, 2.511375], [7.160842, 6.391855, 3.055524], [7.155399, 3.961865, 4.186185], [3.56791, 6.477676, 12.999108], [1.7789, 8.065647, 12.468196], [1.780105, 5.629709, 11.571535], [3.56961, 7.268927, 10.727348], [7.146752, 4.849935, 9.980081], [1.782369, 6.451672, 9.161279], [3.571586, 8.053408, 8.342476], [7.148728, 5.634416, 7.595209], [1.784633, 7.273634, 6.751022], [1.785839, 4.837696, 5.854361], [7.150428, 6.425667, 5.32345]]}}, {"cell": "Σ5(210) tilt boundary with one P", "site": "in place of one Cu, 0.3 Å from site 1, with like sites only 2.27 Å apart, 9 neighbours at 2.21–2.51 Å and the next at 3.29", "energy_from_the_grain_eV": -1.055, "k_mesh": [5, 4, 2], "energy_eV": -577670.1333456867, "stress_GPa": [[1.7257, -0.0076, -0.0666], [-0.0076, 1.9549, -0.3927], [-0.0666, -0.3927, 0.5091]], "total_site_moment_bohr_magnetons": 0.0, "start_made_by": "relaxation in the learned potential PET-OMat", "start_angstrom": {"symbols": ["Cu", "Cu", "Cu", "Cu", "Cu", "Cu", "Cu", "Cu", "Cu", "Cu", "Cu", "Cu", "Cu", "Cu", "Cu", "Cu", "Cu", "Cu", "Cu", "Cu", "Cu", "Cu", "Cu", "Cu", "Cu", "Cu", "Cu", "Cu", "Cu", "Cu", "Cu", "Cu", "Cu", "Cu", "Cu", "Cu", "Cu", "Cu", "Cu", "Cu", "Cu", "Cu", "Cu", "Cu", "Cu", "Cu", "Cu", "Cu", "Cu", "Cu", "Cu", "Cu", "Cu", "Cu", "Cu", "Cu", "Cu", "Cu", "Cu", "Cu", "Cu", "Cu", "Cu", "Cu", "Cu", "Cu", "Cu", "Cu", "Cu", "Cu", "Cu", "Cu", "Cu", "Cu", "Cu", "Cu", "Cu", "Cu", "Cu", "Cu", "Cu", "Cu", "Cu", "Cu", "Cu", "Cu", "Cu", "P"], "cell": [[7.1536, 0.0, 0.0], [0.0, 7.997968, 0.0], [1.758593, 0.866447, 18.300013]], "positions": [[3.563914, 0.943913, 14.136708], [5.345989, 2.41422, 15.276173], [3.556731, 3.998173, 15.810458], [3.557541, 1.544853, 16.701396], [5.343777, 3.184822, 17.552796], [7.161593, -0.106538, 0.018718], [1.798983, 1.457452, 0.790314], [3.583258, 3.113834, 1.62508], [3.582134, 0.646736, 2.483234], [1.831289, 2.23473, 3.075148], [1.827864, 7.925772, 4.193275], [5.35781, 2.57067, 13.006936], [3.566981, 4.159177, 12.45586], [3.568893, 1.734732, 11.569111], [5.36041, 3.378853, 10.724521], [1.789262, 0.964536, 9.982207], [3.571296, 2.590998, 9.150766], [5.365192, 4.186148, 8.313048], [1.805269, 1.763211, 7.604153], [3.574371, 3.499658, 6.718293], [3.575061, 0.921672, 5.863925], [1.841719, 2.543203, 5.342638], [5.352922, 4.93842, 14.147984], [7.136155, 6.409837, 15.297672], [5.346046, 7.994519, 15.805903], [5.344557, 5.552442, 16.720312], [7.141569, 7.187813, 17.576474], [1.791021, 3.89629, 0.025909], [3.584111, 5.47612, 0.808036], [5.405918, 7.09428, 1.680947], [5.374173, 4.655676, 2.520444], [3.581786, 6.258293, 3.090501], [3.578565, 3.950688, 4.175522], [7.144535, 6.566446, 13.029349], [5.35481, 8.15785, 12.458968], [5.359646, 5.72724, 11.586051], [7.14677, 7.371374, 10.751448], [3.570383, 4.961287, 9.984436], [5.36975, 6.566527, 9.179092], [7.148712, 8.191665, 8.375403], [3.57231, 5.772002, 7.625911], [5.363247, 7.389132, 6.767697], [5.51696, 4.995304, 5.620221], [3.574901, 6.471068, 5.36313], [7.138569, 0.945269, 14.137581], [1.769433, 2.413673, 15.274289], [7.136233, 3.997767, 15.812678], [7.132653, 1.544473, 16.701069], [1.767299, 3.184968, 17.549649], [3.584999, -0.119001, 0.023252], [5.369538, 1.457072, 0.790002], [7.1601, 3.084624, 1.627584], [7.159396, 0.668228, 2.511561], [5.333975, 2.233495, 3.074489], [5.33115, 7.924467, 4.193385], [1.778779, 2.571005, 13.00577], [7.14489, 4.161635, 12.446161], [7.145657, 1.732399, 11.569986], [1.779269, 3.378898, 10.723455], [5.35151, 0.964487, 9.982103], [7.147827, 2.576218, 9.158109], [1.779525, 4.186163, 8.312002], [5.339443, 1.76344, 7.603728], [7.150388, 3.352634, 6.748008], [7.152195, 1.0114, 5.807412], [5.308717, 2.542707, 5.341741], [1.772254, 4.93805, 14.151388], [3.555482, 6.409837, 15.296197], [1.769726, 7.997159, 15.800554], [1.768443, 5.559266, 16.736485], [3.546087, 7.187832, 17.576128], [5.378503, 3.896241, 0.026029], [7.160687, 5.479718, 0.877884], [1.760177, 7.094657, 1.68072], [1.789758, 4.655888, 2.51994], [7.159834, 6.189526, 3.282731], [7.155242, 3.667167, 4.10122], [3.568335, 6.564076, 13.026937], [1.779804, 8.157879, 12.460347], [1.777785, 5.726966, 11.586829], [3.569516, 7.368924, 10.747342], [7.14719, 4.96513, 9.956499], [1.772451, 6.566395, 9.179505], [3.572184, 8.165931, 8.352226], [7.149376, 5.743988, 7.549742], [1.784647, 7.389542, 6.767522], [1.63338, 4.996126, 5.620027], [7.151606, 6.742255, 5.425295]]}, "relaxed_by_dft_angstrom": {"symbols": ["Cu", "Cu", "Cu", "Cu", "Cu", "Cu", "Cu", "Cu", "Cu", "Cu", "Cu", "Cu", "Cu", "Cu", "Cu", "Cu", "Cu", "Cu", "Cu", "Cu", "Cu", "Cu", "Cu", "Cu", "Cu", "Cu", "Cu", "Cu", "Cu", "Cu", "Cu", "Cu", "Cu", "Cu", "Cu", "Cu", "Cu", "Cu", "Cu", "Cu", "Cu", "Cu", "Cu", "Cu", "Cu", "Cu", "Cu", "Cu", "Cu", "Cu", "Cu", "Cu", "Cu", "Cu", "Cu", "Cu", "Cu", "Cu", "Cu", "Cu", "Cu", "Cu", "Cu", "Cu", "Cu", "Cu", "Cu", "Cu", "Cu", "Cu", "Cu", "Cu", "Cu", "Cu", "Cu", "Cu", "Cu", "Cu", "Cu", "Cu", "Cu", "Cu", "Cu", "Cu", "Cu", "Cu", "Cu", "P"], "cell": [[7.1536, 0.0, 0.0], [0.0, 7.997968, 0.0], [1.758593, 0.866447, 18.300013]], "positions": [[3.560746, 0.935897, 14.132407], [5.346501, 2.409369, 15.27247], [3.555412, 3.99138, 15.820745], [3.559143, 1.541413, 16.696686], [5.344689, 3.182619, 17.551672], [7.160846, -0.107478, 0.00993], [1.799847, 1.460843, 0.787558], [3.582465, 3.113792, 1.627965], [3.581841, 0.659513, 2.485427], [1.821172, 2.246758, 3.07379], [1.82453, 7.942469, 4.19451], [5.359324, 2.564888, 13.005195], [3.567319, 4.154623, 12.447053], [3.568675, 1.736082, 11.571974], [5.358453, 3.379788, 10.722066], [1.789914, 0.967534, 9.985603], [3.571442, 2.593407, 9.153345], [5.365606, 4.191818, 8.314759], [1.808327, 1.763625, 7.606342], [3.573615, 3.488108, 6.71926], [3.575524, 0.920111, 5.873265], [1.834808, 2.531051, 5.337921], [5.353611, 4.931183, 14.145111], [7.137107, 6.403817, 15.290338], [5.346884, 7.98853, 15.812806], [5.345236, 5.547932, 16.713706], [7.138187, 7.18437, 17.569249], [1.792143, 3.895767, 0.020378], [3.583608, 5.475964, 0.802348], [5.40383, 7.09927, 1.671865], [5.371999, 4.666313, 2.500584], [3.5819, 6.269682, 3.081734], [3.579499, 3.960102, 4.175348], [7.145132, 6.558991, 13.026267], [5.354828, 8.153279, 12.453445], [5.356959, 5.729041, 11.587917], [7.146804, 7.371298, 10.750204], [3.570192, 4.967482, 9.984919], [5.369959, 6.569929, 9.178829], [7.149478, 8.19867, 8.38027], [3.572353, 5.77113, 7.615422], [5.363437, 7.389042, 6.767595], [5.498049, 4.981618, 5.699229], [3.575775, 6.471066, 5.349545], [7.140732, 0.934491, 14.135068], [1.769131, 2.40824, 15.27081], [7.137044, 3.992311, 15.825024], [7.131339, 1.541405, 16.698797], [1.767188, 3.180095, 17.549187], [3.58572, -0.11749, 0.022775], [5.368329, 1.459772, 0.789694], [7.160326, 3.09367, 1.627166], [7.158999, 0.675922, 2.485104], [5.343845, 2.246702, 3.074428], [5.333468, 7.940337, 4.192023], [1.77663, 2.56502, 13.00371], [7.144456, 4.158255, 12.43071], [7.145251, 1.730824, 11.571077], [1.781181, 3.379208, 10.720965], [5.35057, 0.96739, 9.987505], [7.14791, 2.578785, 9.161596], [1.779679, 4.19153, 8.314133], [5.336665, 1.763943, 7.607882], [7.151477, 3.34303, 6.7548], [7.151264, 1.002177, 5.843219], [5.315836, 2.531305, 5.339433], [1.770792, 4.930854, 14.148826], [3.55454, 6.403086, 15.290382], [1.768976, 7.990348, 15.811161], [1.767567, 5.555606, 16.733417], [3.549325, 7.185777, 17.569202], [5.377055, 3.895052, 0.023346], [7.160816, 5.48385, 0.865813], [1.761912, 7.09977, 1.672193], [1.791418, 4.66542, 2.502673], [7.159095, 6.203563, 3.260216], [7.154355, 3.701341, 4.110371], [3.568466, 6.559659, 13.02615], [1.779431, 8.152948, 12.449291], [1.781096, 5.728485, 11.588155], [3.569417, 7.370616, 10.746753], [7.14817, 4.969311, 9.963665], [1.772914, 6.57008, 9.178583], [3.571815, 8.165865, 8.352269], [7.150473, 5.750569, 7.562977], [1.785299, 7.388446, 6.768005], [1.652274, 4.981686, 5.693161], [7.15278, 6.722329, 5.412961]]}}, {"cell": "Σ5(210) tilt boundary with one P", "site": "interstitial, 9 neighbours at 2.21–2.57 Å and the next at 2.97", "energy_from_the_grain_eV": -0.959, "k_mesh": [5, 4, 2], "energy_eV": -584301.1822626226, "stress_GPa": [[0.2943, -0.015, -0.0741], [-0.015, 0.5271, 0.0439], [-0.0741, 0.0439, -1.8437]], "total_site_moment_bohr_magnetons": 0.0, "start_made_by": "relaxation in the learned potential PET-OMat", "start_angstrom": {"symbols": ["Cu", "Cu", "Cu", "Cu", "Cu", "Cu", "Cu", "Cu", "Cu", "Cu", "Cu", "Cu", "Cu", "Cu", "Cu", "Cu", "Cu", "Cu", "Cu", "Cu", "Cu", "Cu", "Cu", "Cu", "Cu", "Cu", "Cu", "Cu", "Cu", "Cu", "Cu", "Cu", "Cu", "Cu", "Cu", "Cu", "Cu", "Cu", "Cu", "Cu", "Cu", "Cu", "Cu", "Cu", "Cu", "Cu", "Cu", "Cu", "Cu", "Cu", "Cu", "Cu", "Cu", "Cu", "Cu", "Cu", "Cu", "Cu", "Cu", "Cu", "Cu", "Cu", "Cu", "Cu", "Cu", "Cu", "Cu", "Cu", "Cu", "Cu", "Cu", "Cu", "Cu", "Cu", "Cu", "Cu", "Cu", "Cu", "Cu", "Cu", "Cu", "Cu", "Cu", "Cu", "Cu", "Cu", "Cu", "Cu", "P"], "cell": [[7.1536, 0.0, 0.0], [0.0, 7.997968, 0.0], [1.758593, 0.866447, 18.300013]], "positions": [[3.563148, 0.755894, 14.149492], [5.421503, 2.458745, 15.332706], [3.556648, 4.143068, 16.104122], [3.557242, 1.618993, 16.757311], [5.371398, 3.291168, 17.626635], [7.165109, 0.004271, 0.053748], [1.797167, 1.597682, 0.818491], [3.590579, 3.250406, 1.693725], [3.579375, 0.809965, 2.547337], [1.795103, 2.394324, 3.083425], [1.789455, 7.969759, 4.204405], [5.41458, 2.439208, 12.975037], [3.568515, 4.123818, 12.220578], [3.568569, 1.600741, 11.535897], [5.380694, 3.263384, 10.681152], [1.780777, 0.845204, 9.970311], [3.569851, 2.462117, 9.154002], [5.363039, 4.066643, 8.312331], [1.788748, 1.644336, 7.596402], [3.570712, 3.292433, 6.756662], [3.573785, 0.859465, 5.853887], [1.787812, 2.444596, 5.340661], [5.354741, 4.946259, 14.155255], [7.135322, 6.465456, 15.285821], [5.365869, 8.047587, 15.870844], [5.364141, 5.663593, 16.772225], [7.133718, 7.282054, 17.588651], [1.797121, 4.029328, 0.1304], [3.590436, 5.597821, 0.836438], [5.373359, 7.244598, 1.661436], [5.371492, 4.813164, 2.577164], [3.585698, 6.404872, 3.079841], [3.580271, 3.964573, 4.217233], [7.144115, 6.442379, 13.010888], [5.375981, 8.02895, 12.436825], [5.372369, 5.645813, 11.526434], [7.145771, 7.257002, 10.711661], [3.570129, 4.868252, 9.906048], [5.361863, 6.463407, 9.131924], [7.148342, 8.065002, 8.335546], [3.571353, 5.651744, 7.571464], [5.36161, 7.296124, 6.747028], [5.362129, 4.863019, 5.840046], [3.57333, 6.454017, 5.330839], [7.139531, 0.878343, 14.152533], [1.695943, 2.460932, 15.330333], [7.135011, 4.098492, 15.906992], [7.135233, 1.62537, 16.768972], [1.741221, 3.290943, 17.626151], [3.584027, 0.004299, 0.05342], [5.373573, 1.583908, 0.845663], [7.154873, 3.250127, 1.692808], [7.163788, 0.809961, 2.546357], [5.37256, 2.390358, 3.097613], [5.367979, 7.97167, 4.203622], [1.718763, 2.436913, 12.972807], [7.143654, 4.072284, 12.410903], [7.143813, 1.612575, 11.53836], [1.757679, 3.263796, 10.681246], [5.357981, 0.844443, 9.970598], [7.147607, 2.451834, 9.130283], [1.779563, 4.067566, 8.312959], [5.354407, 1.643368, 7.599872], [7.151498, 3.291696, 6.746744], [7.151088, 0.862328, 5.854123], [5.359122, 2.446952, 5.350717], [1.771493, 4.946361, 14.156388], [3.557562, 6.491579, 15.301377], [1.751435, 8.048805, 15.87024], [1.750315, 5.6644, 16.773622], [3.556434, 7.280206, 17.586396], [5.374127, 4.016592, 0.096135], [7.157072, 5.598343, 0.838653], [1.795677, 7.243224, 1.661782], [1.794485, 4.81583, 2.583391], [7.158789, 6.404969, 3.083898], [7.153723, 3.96314, 4.215249], [3.566935, 6.477654, 13.000487], [1.757607, 8.028538, 12.43572], [1.763904, 5.645236, 11.526669], [3.569012, 7.255018, 10.714197], [7.146144, 4.855526, 9.938038], [1.778908, 6.463403, 9.132851], [3.57078, 8.06152, 8.337918], [7.148854, 5.649088, 7.580128], [1.78385, 7.295334, 6.747842], [1.78621, 4.861498, 5.835472], [7.150511, 6.451802, 5.336116], [3.562728, 3.093493, 14.166029]]}, "relaxed_by_dft_angstrom": {"symbols": ["Cu", "Cu", "Cu", "Cu", "Cu", "Cu", "Cu", "Cu", "Cu", "Cu", "Cu", "Cu", "Cu", "Cu", "Cu", "Cu", "Cu", "Cu", "Cu", "Cu", "Cu", "Cu", "Cu", "Cu", "Cu", "Cu", "Cu", "Cu", "Cu", "Cu", "Cu", "Cu", "Cu", "Cu", "Cu", "Cu", "Cu", "Cu", "Cu", "Cu", "Cu", "Cu", "Cu", "Cu", "Cu", "Cu", "Cu", "Cu", "Cu", "Cu", "Cu", "Cu", "Cu", "Cu", "Cu", "Cu", "Cu", "Cu", "Cu", "Cu", "Cu", "Cu", "Cu", "Cu", "Cu", "Cu", "Cu", "Cu", "Cu", "Cu", "Cu", "Cu", "Cu", "Cu", "Cu", "Cu", "Cu", "Cu", "Cu", "Cu", "Cu", "Cu", "Cu", "Cu", "Cu", "Cu", "Cu", "Cu", "P"], "cell": [[7.1536, 0.0, 0.0], [0.0, 7.997968, 0.0], [1.758593, 0.866447, 18.300013]], "positions": [[3.563396, 0.749862, 14.14892], [5.432211, 2.460259, 15.330761], [3.557624, 4.142448, 16.114128], [3.557225, 1.620099, 16.748708], [5.367662, 3.286946, 17.629584], [7.168634, 0.001282, 0.052807], [1.797642, 1.59916, 0.818041], [3.591954, 3.251819, 1.699357], [3.578169, 0.81384, 2.531713], [1.795829, 2.400655, 3.085901], [1.78878, 7.980613, 4.201503], [5.418473, 2.438255, 12.974224], [3.56797, 4.120368, 12.215987], [3.568318, 1.59783, 11.537606], [5.377079, 3.257768, 10.677814], [1.782472, 0.84165, 9.970462], [3.570257, 2.462061, 9.152122], [5.364293, 4.065685, 8.305867], [1.789132, 1.646153, 7.598587], [3.570073, 3.294763, 6.753025], [3.573294, 0.863556, 5.865211], [1.787457, 2.444683, 5.339915], [5.353704, 4.941655, 14.155718], [7.13511, 6.46036, 15.284761], [5.365837, 8.046822, 15.881241], [5.364294, 5.661922, 16.775568], [7.13401, 7.278222, 17.589162], [1.797517, 4.028603, 0.137403], [3.589613, 5.599587, 0.83875], [5.372287, 7.245761, 1.660133], [5.371197, 4.81842, 2.569644], [3.586264, 6.411805, 3.082175], [3.579516, 3.973943, 4.218391], [7.144025, 6.439513, 13.012334], [5.374415, 8.027399, 12.425539], [5.37225, 5.641499, 11.526678], [7.145575, 7.251105, 10.71044], [3.569579, 4.86389, 9.902888], [5.362199, 6.459751, 9.131879], [7.148347, 8.063252, 8.33582], [3.57092, 5.655197, 7.570433], [5.361934, 7.296942, 6.745802], [5.361072, 4.86739, 5.846421], [3.572098, 6.458946, 5.32961], [7.139224, 0.868173, 14.150922], [1.68568, 2.462169, 15.326946], [7.135448, 4.100392, 15.931497], [7.135963, 1.621724, 16.77287], [1.745795, 3.287029, 17.628465], [3.580377, 0.001927, 0.051406], [5.372542, 1.584774, 0.845408], [7.153699, 3.250868, 1.698223], [7.164652, 0.814251, 2.531939], [5.371741, 2.394233, 3.099461], [5.367409, 7.98091, 4.202755], [1.714908, 2.435414, 12.971567], [7.144839, 4.070646, 12.397591], [7.143804, 1.608239, 11.536199], [1.761053, 3.25746, 10.677619], [5.3563, 0.840904, 9.968955], [7.147138, 2.450231, 9.128439], [1.777482, 4.066921, 8.308084], [5.354255, 1.644152, 7.599125], [7.151672, 3.293267, 6.743911], [7.151251, 0.865971, 5.866665], [5.359129, 2.44972, 5.348614], [1.773024, 4.943073, 14.159432], [3.558949, 6.492676, 15.300758], [1.751529, 8.04731, 15.879082], [1.751476, 5.663855, 16.776354], [3.556392, 7.278168, 17.58496], [5.374179, 4.014204, 0.102845], [7.157038, 5.599158, 0.840552], [1.79602, 7.243582, 1.66298], [1.794817, 4.822945, 2.576812], [7.157263, 6.412068, 3.084583], [7.153452, 3.971406, 4.217377], [3.567602, 6.478314, 13.001564], [1.759867, 8.026382, 12.425955], [1.764175, 5.641825, 11.526983], [3.56943, 7.249739, 10.714212], [7.146353, 4.850813, 9.935438], [1.778737, 6.461389, 9.133001], [3.570802, 8.060683, 8.337989], [7.14924, 5.651766, 7.577724], [1.783689, 7.297643, 6.746785], [1.786551, 4.864256, 5.844224], [7.151264, 6.456482, 5.33327], [3.562519, 3.092098, 14.17143]]}}, {"cell": "Σ5(210) tilt boundary with one P", "site": "interstitial, 11 neighbours at 2.28–3.02 Å and the next at 3.35", "energy_from_the_grain_eV": -0.642, "k_mesh": [5, 4, 2], "energy_eV": -584300.8745396158, "stress_GPa": [[0.1238, -0.0685, 0.1365], [-0.0685, 0.325, -0.0482], [0.1365, -0.0482, -1.7238]], "total_site_moment_bohr_magnetons": 0.0, "start_made_by": "relaxation in the learned potential PET-OMat", "start_angstrom": {"symbols": ["Cu", "Cu", "Cu", "Cu", "Cu", "Cu", "Cu", "Cu", "Cu", "Cu", "Cu", "Cu", "Cu", "Cu", "Cu", "Cu", "Cu", "Cu", "Cu", "Cu", "Cu", "Cu", "Cu", "Cu", "Cu", "Cu", "Cu", "Cu", "Cu", "Cu", "Cu", "Cu", "Cu", "Cu", "Cu", "Cu", "Cu", "Cu", "Cu", "Cu", "Cu", "Cu", "Cu", "Cu", "Cu", "Cu", "Cu", "Cu", "Cu", "Cu", "Cu", "Cu", "Cu", "Cu", "Cu", "Cu", "Cu", "Cu", "Cu", "Cu", "Cu", "Cu", "Cu", "Cu", "Cu", "Cu", "Cu", "Cu", "Cu", "Cu", "Cu", "Cu", "Cu", "Cu", "Cu", "Cu", "Cu", "Cu", "Cu", "Cu", "Cu", "Cu", "Cu", "Cu", "Cu", "Cu", "Cu", "Cu", "P"], "cell": [[7.1536, 0.0, 0.0], [0.0, 7.997968, 0.0], [1.758593, 0.866447, 18.300013]], "positions": [[3.544597, 1.032392, 14.204298], [5.333865, 2.457084, 15.288727], [3.506852, 4.070193, 15.79011], [3.493378, 1.695062, 16.746836], [5.280483, 3.329943, 17.552073], [7.117221, 0.034577, 0.077636], [1.749201, 1.62033, 0.816022], [3.531127, 3.266816, 1.644346], [3.537793, 0.832992, 2.565518], [1.743859, 2.420472, 3.062252], [1.758607, 7.953416, 4.18412], [5.384627, 2.391649, 12.982462], [3.558457, 3.991733, 12.517724], [3.550167, 1.653514, 11.514421], [5.349416, 3.225577, 10.704649], [1.790385, 0.814674, 9.92867], [3.560729, 2.429319, 9.105991], [5.354607, 4.026398, 8.316051], [1.774852, 1.615423, 7.560909], [3.559068, 3.265757, 6.72385], [3.55752, 0.828966, 5.824748], [1.770958, 2.422008, 5.314333], [5.524506, 4.620265, 14.135875], [7.213429, 6.477819, 15.292647], [5.306079, 8.153793, 16.087731], [5.239128, 5.688407, 16.590929], [7.096439, 7.299512, 17.591304], [1.764224, 4.023395, 0.018413], [3.517156, 5.613559, 0.756092], [5.328064, 7.264431, 1.656464], [5.323168, 4.829399, 2.519855], [3.534007, 6.404986, 3.039225], [3.54548, 3.966899, 4.180215], [7.201269, 6.419597, 12.945999], [5.39431, 8.121178, 12.131859], [5.307844, 5.599539, 11.615307], [7.174265, 7.22115, 10.657255], [3.578718, 4.796331, 9.930109], [5.343759, 6.425837, 9.148184], [7.146484, 8.031738, 8.289961], [3.569527, 5.612344, 7.564334], [5.344363, 7.258638, 6.734626], [5.345393, 4.828728, 5.834324], [3.562453, 6.41358, 5.302362], [7.084318, 0.837301, 14.126038], [1.681278, 2.497141, 15.272778], [7.100779, 4.078121, 15.936269], [7.090029, 1.689228, 16.786251], [1.729094, 3.297913, 17.578531], [3.526896, 0.052978, 0.109112], [5.320216, 1.626125, 0.815815], [7.116853, 3.267906, 1.635607], [7.115968, 0.829846, 2.548926], [5.330352, 2.426695, 3.052739], [5.337316, 7.956936, 4.188564], [1.742868, 2.405412, 12.992352], [7.142761, 3.991193, 12.341744], [7.194753, 1.586231, 11.493497], [1.781414, 3.22314, 10.682786], [5.352308, 0.846497, 9.854625], [7.144631, 2.430622, 9.111252], [1.768856, 4.03466, 8.312775], [5.349582, 1.620828, 7.537252], [7.136677, 3.266277, 6.723941], [7.133883, 0.833111, 5.818989], [5.34523, 2.426169, 5.301937], [1.633202, 4.769779, 14.125854], [3.187351, 6.495881, 15.14891], [1.679442, 8.169492, 15.929561], [1.719049, 5.620579, 16.784889], [3.471649, 7.294238, 17.51992], [5.29785, 4.03465, 0.041582], [7.119698, 5.605051, 0.811838], [1.742464, 7.255767, 1.641072], [1.751236, 4.824294, 2.520301], [7.116044, 6.409109, 3.063995], [7.125808, 3.971538, 4.180451], [5.206033, 6.994927, 14.105857], [1.852643, 8.008207, 12.488035], [1.768573, 5.555557, 11.496815], [3.548547, 7.234485, 10.710821], [7.116704, 4.822526, 9.952465], [1.782999, 6.415198, 9.106304], [3.558107, 8.024002, 8.308812], [7.128855, 5.614254, 7.576222], [1.775714, 7.258381, 6.719546], [1.768436, 4.83303, 5.837144], [7.131092, 6.417171, 5.320951], [3.41129, 6.287635, 12.896657]]}, "relaxed_by_dft_angstrom": {"symbols": ["Cu", "Cu", "Cu", "Cu", "Cu", "Cu", "Cu", "Cu", "Cu", "Cu", "Cu", "Cu", "Cu", "Cu", "Cu", "Cu", "Cu", "Cu", "Cu", "Cu", "Cu", "Cu", "Cu", "Cu", "Cu", "Cu", "Cu", "Cu", "Cu", "Cu", "Cu", "Cu", "Cu", "Cu", "Cu", "Cu", "Cu", "Cu", "Cu", "Cu", "Cu", "Cu", "Cu", "Cu", "Cu", "Cu", "Cu", "Cu", "Cu", "Cu", "Cu", "Cu", "Cu", "Cu", "Cu", "Cu", "Cu", "Cu", "Cu", "Cu", "Cu", "Cu", "Cu", "Cu", "Cu", "Cu", "Cu", "Cu", "Cu", "Cu", "Cu", "Cu", "Cu", "Cu", "Cu", "Cu", "Cu", "Cu", "Cu", "Cu", "Cu", "Cu", "Cu", "Cu", "Cu", "Cu", "Cu", "Cu", "P"], "cell": [[7.1536, 0.0, 0.0], [0.0, 7.997968, 0.0], [1.758593, 0.866447, 18.300013]], "positions": [[3.53341, 1.023225, 14.204773], [5.327554, 2.450836, 15.283352], [3.507026, 4.064735, 15.822793], [3.49349, 1.692623, 16.75139], [5.284344, 3.326211, 17.548189], [7.115488, 0.036831, 0.083484], [1.75027, 1.623075, 0.817176], [3.53191, 3.264788, 1.647366], [3.536532, 0.842346, 2.560494], [1.73781, 2.43002, 3.062882], [1.757417, 7.961305, 4.185702], [5.376024, 2.388677, 12.980954], [3.559161, 3.992634, 12.478879], [3.54998, 1.651249, 11.505965], [5.352292, 3.220171, 10.70234], [1.784469, 0.809509, 9.924007], [3.559222, 2.422862, 9.103335], [5.355191, 4.022578, 8.310527], [1.771444, 1.617245, 7.559139], [3.556673, 3.267243, 6.724802], [3.557761, 0.832203, 5.838557], [1.773697, 2.427291, 5.311498], [5.511625, 4.620795, 14.13255], [7.224024, 6.469384, 15.296193], [5.303987, 8.150531, 16.098735], [5.246142, 5.688656, 16.594851], [7.097459, 7.30043, 17.593951], [1.76992, 4.022225, 0.02536], [3.52073, 5.616403, 0.762324], [5.325864, 7.268595, 1.661431], [5.319643, 4.83452, 2.506421], [3.534403, 6.413595, 3.046236], [3.542319, 3.979198, 4.178825], [7.203782, 6.416862, 12.947417], [5.383515, 8.109997, 12.131343], [5.312043, 5.599895, 11.61361], [7.169918, 7.214564, 10.65686], [3.581378, 4.785851, 9.925438], [5.34167, 6.42244, 9.145528], [7.14584, 8.026171, 8.284785], [3.56817, 5.612066, 7.566483], [5.346138, 7.258851, 6.732373], [5.344622, 4.833625, 5.845202], [3.562046, 6.417324, 5.304726], [7.093748, 0.837687, 14.128035], [1.688544, 2.489604, 15.267734], [7.104306, 4.071653, 15.920197], [7.090036, 1.688621, 16.7811], [1.726169, 3.295742, 17.577036], [3.527849, 0.052993, 0.11378], [5.317781, 1.627484, 0.815869], [7.113938, 3.271513, 1.631665], [7.115095, 0.836155, 2.538021], [5.334189, 2.433667, 3.05466], [5.336423, 7.967805, 4.190984], [1.750956, 2.407262, 12.988956], [7.142298, 3.989956, 12.348968], [7.187959, 1.579656, 11.500272], [1.776511, 3.219151, 10.680789], [5.350566, 0.837491, 9.853414], [7.142318, 2.423851, 9.111852], [1.766687, 4.031078, 8.314591], [5.350091, 1.622624, 7.536033], [7.138567, 3.263911, 6.720279], [7.13242, 0.838396, 5.825267], [5.341742, 2.435887, 5.301321], [1.655063, 4.768936, 14.123694], [3.207266, 6.49246, 15.17148], [1.684932, 8.161791, 15.947958], [1.722376, 5.617219, 16.79224], [3.474132, 7.293894, 17.532703], [5.291598, 4.032493, 0.035043], [7.117035, 5.607648, 0.814353], [1.742447, 7.259241, 1.647771], [1.751682, 4.832831, 2.509381], [7.112793, 6.416051, 3.066908], [7.12649, 3.985818, 4.180502], [5.221406, 7.003881, 14.119392], [1.84236, 8.010221, 12.445733], [1.769588, 5.55356, 11.489755], [3.545348, 7.224991, 10.696617], [7.113535, 4.817725, 9.953958], [1.782288, 6.410776, 9.103516], [3.555064, 8.020945, 8.301482], [7.128398, 5.611378, 7.574625], [1.772278, 7.259288, 6.715417], [1.768981, 4.836501, 5.850139], [7.131021, 6.419069, 5.31945], [3.416004, 6.300957, 12.907411]]}}, {"cell": "clean Σ9(221) tilt boundary", "dft_version": "0.2.0", "k_mesh": [4, 4, 2], "energy_eV": -636592.3994712739, "stress_GPa": [[0.9708, -0.0, -0.0], [-0.0, -0.3315, -0.0619], [-0.0, -0.0619, -0.0917]], "total_site_moment_bohr_magnetons": 0.0, "start_made_by": "relaxation in the learned potential PET-OMat", "start_angstrom": {"symbols": ["Cu", "Cu", "Cu", "Cu", "Cu", "Cu", "Cu", "Cu", "Cu", "Cu", "Cu", "Cu", "Cu", "Cu", "Cu", "Cu", "Cu", "Cu", "Cu", "Cu", "Cu", "Cu", "Cu", "Cu", "Cu", "Cu", "Cu", "Cu", "Cu", "Cu", "Cu", "Cu", "Cu", "Cu", "Cu", "Cu", "Cu", "Cu", "Cu", "Cu", "Cu", "Cu", "Cu", "Cu", "Cu", "Cu", "Cu", "Cu", "Cu", "Cu", "Cu", "Cu", "Cu", "Cu", "Cu", "Cu", "Cu", "Cu", "Cu", "Cu", "Cu", "Cu", "Cu", "Cu", "Cu", "Cu", "Cu", "Cu", "Cu", "Cu", "Cu", "Cu", "Cu", "Cu", "Cu", "Cu", "Cu", "Cu", "Cu", "Cu", "Cu", "Cu", "Cu", "Cu", "Cu", "Cu", "Cu", "Cu", "Cu", "Cu", "Cu", "Cu", "Cu", "Cu", "Cu", "Cu"], "cell": [[7.587539, -0.0, -0.0], [-0.0, 7.587539, -0.0], [-0.0, 2.402721, 19.598203]], "positions": [[5.68812, 9.375625, 15.15162], [6.95271, 3.921961, 15.783178], [5.68812, 6.052104, 16.300645], [6.95271, 8.132839, 16.919518], [5.68812, 2.650113, 17.546011], [6.95271, 4.77967, 18.116128], [5.68812, 6.873918, 18.711357], [6.95271, 8.972831, 19.317715], [0.629761, 1.107482, 0.306869], [1.894351, 3.206395, 0.913228], [0.629761, 5.300643, 1.508456], [1.894351, 7.430201, 2.078573], [0.629761, 1.947474, 2.705067], [1.894351, 4.02821, 3.323939], [0.629761, 6.158352, 3.841406], [1.894351, 0.704688, 4.472964], [6.95271, 7.332763, 14.467547], [6.95271, 3.095107, 13.490438], [5.68812, 5.159107, 13.942937], [0.629761, 6.926762, 12.363475], [6.95271, 8.973816, 11.868933], [0.629761, 3.618457, 11.425226], [6.95271, 5.651525, 10.679329], [0.629761, 7.741264, 10.023437], [6.95271, 2.33905, 9.601147], [0.629761, 4.428788, 8.945255], [6.95271, 6.461857, 8.199358], [0.629761, 1.106497, 7.755652], [6.95271, 3.153552, 7.26111], [1.894351, 4.921206, 5.681647], [0.629761, 6.985206, 6.134146], [0.629761, 2.74755, 5.157038], [0.629761, 9.375625, 15.15162], [1.894351, 3.921961, 15.783178], [0.629761, 6.052104, 16.300645], [1.894351, 8.132839, 16.919518], [0.629761, 2.650113, 17.546011], [1.894351, 4.77967, 18.116128], [0.629761, 6.873918, 18.711357], [1.894351, 8.972831, 19.317715], [3.15894, 1.107482, 0.306869], [4.42353, 3.206395, 0.913228], [3.15894, 5.300643, 1.508456], [4.42353, 7.430201, 2.078573], [3.15894, 1.947474, 2.705067], [4.42353, 4.02821, 3.323939], [3.15894, 6.158352, 3.841406], [4.42353, 0.704688, 4.472964], [1.894351, 7.332763, 14.467547], [1.894351, 3.095107, 13.490438], [0.629761, 5.159107, 13.942937], [3.15894, 6.926762, 12.363475], [1.894351, 8.973816, 11.868933], [3.15894, 3.618457, 11.425226], [1.894351, 5.651525, 10.679329], [3.15894, 7.741264, 10.023437], [1.894351, 2.33905, 9.601147], [3.15894, 4.428788, 8.945255], [1.894351, 6.461857, 8.199358], [3.15894, 1.106497, 7.755652], [1.894351, 3.153552, 7.26111], [4.42353, 4.921206, 5.681647], [3.15894, 6.985206, 6.134146], [3.15894, 2.74755, 5.157038], [3.15894, 9.375625, 15.15162], [4.42353, 3.921961, 15.783178], [3.15894, 6.052104, 16.300645], [4.42353, 8.132839, 16.919518], [3.15894, 2.650113, 17.546011], [4.42353, 4.77967, 18.116128], [3.15894, 6.873918, 18.711357], [4.42353, 8.972831, 19.317715], [5.68812, 1.107482, 0.306869], [6.95271, 3.206395, 0.913228], [5.68812, 5.300643, 1.508456], [6.95271, 7.430201, 2.078573], [5.68812, 1.947474, 2.705067], [6.95271, 4.02821, 3.323939], [5.68812, 6.158352, 3.841406], [6.95271, 0.704688, 4.472964], [4.42353, 7.332763, 14.467547], [4.42353, 3.095107, 13.490438], [3.15894, 5.159107, 13.942937], [5.68812, 6.926762, 12.363475], [4.42353, 8.973816, 11.868933], [5.68812, 3.618457, 11.425226], [4.42353, 5.651525, 10.679329], [5.68812, 7.741264, 10.023437], [4.42353, 2.33905, 9.601147], [5.68812, 4.428788, 8.945255], [4.42353, 6.461857, 8.199358], [5.68812, 1.106497, 7.755652], [4.42353, 3.153552, 7.26111], [6.95271, 4.921206, 5.681647], [5.68812, 6.985206, 6.134146], [5.68812, 2.74755, 5.157038]]}, "relaxed_by_dft_angstrom": {"symbols": ["Cu", "Cu", "Cu", "Cu", "Cu", "Cu", "Cu", "Cu", "Cu", "Cu", "Cu", "Cu", "Cu", "Cu", "Cu", "Cu", "Cu", "Cu", "Cu", "Cu", "Cu", "Cu", "Cu", "Cu", "Cu", "Cu", "Cu", "Cu", "Cu", "Cu", "Cu", "Cu", "Cu", "Cu", "Cu", "Cu", "Cu", "Cu", "Cu", "Cu", "Cu", "Cu", "Cu", "Cu", "Cu", "Cu", "Cu", "Cu", "Cu", "Cu", "Cu", "Cu", "Cu", "Cu", "Cu", "Cu", "Cu", "Cu", "Cu", "Cu", "Cu", "Cu", "Cu", "Cu", "Cu", "Cu", "Cu", "Cu", "Cu", "Cu", "Cu", "Cu", "Cu", "Cu", "Cu", "Cu", "Cu", "Cu", "Cu", "Cu", "Cu", "Cu", "Cu", "Cu", "Cu", "Cu", "Cu", "Cu", "Cu", "Cu", "Cu", "Cu", "Cu", "Cu", "Cu", "Cu"], "cell": [[7.587539, 0.0, 0.0], [0.0, 7.587539, 0.0], [0.0, 2.402721, 19.598203]], "positions": [[5.68812, 9.375625, 15.15162], [6.95271, 3.921961, 15.783178], [5.68812, 6.052104, 16.300645], [6.95271, 8.132839, 16.919518], [5.68812, 2.650113, 17.546011], [6.95271, 4.77967, 18.116128], [5.68812, 6.873918, 18.711357], [6.95271, 8.972831, 19.317715], [0.629761, 1.107482, 0.306869], [1.894351, 3.206395, 0.913228], [0.629761, 5.300643, 1.508456], [1.894351, 7.430201, 2.078573], [0.629761, 1.947474, 2.705067], [1.894351, 4.02821, 3.323939], [0.629761, 6.158352, 3.841406], [1.894351, 0.704688, 4.472964], [6.95271, 7.332763, 14.467547], [6.95271, 3.095107, 13.490438], [5.68812, 5.159107, 13.942937], [0.629761, 6.926762, 12.363475], [6.95271, 8.973816, 11.868933], [0.629761, 3.618457, 11.425226], [6.95271, 5.651525, 10.679329], [0.629761, 7.741264, 10.023437], [6.95271, 2.33905, 9.601147], [0.629761, 4.428788, 8.945255], [6.95271, 6.461857, 8.199358], [0.629761, 1.106497, 7.755652], [6.95271, 3.153552, 7.26111], [1.894351, 4.921206, 5.681647], [0.629761, 6.985206, 6.134146], [0.629761, 2.74755, 5.157038], [0.629761, 9.375625, 15.15162], [1.894351, 3.921961, 15.783178], [0.629761, 6.052104, 16.300645], [1.894351, 8.132839, 16.919518], [0.629761, 2.650113, 17.546011], [1.894351, 4.77967, 18.116128], [0.629761, 6.873918, 18.711357], [1.894351, 8.972831, 19.317715], [3.15894, 1.107482, 0.306869], [4.42353, 3.206395, 0.913228], [3.15894, 5.300643, 1.508456], [4.42353, 7.430201, 2.078573], [3.15894, 1.947474, 2.705067], [4.42353, 4.02821, 3.323939], [3.15894, 6.158352, 3.841406], [4.42353, 0.704688, 4.472964], [1.894351, 7.332763, 14.467547], [1.894351, 3.095107, 13.490438], [0.629761, 5.159107, 13.942937], [3.15894, 6.926762, 12.363475], [1.894351, 8.973816, 11.868933], [3.15894, 3.618457, 11.425226], [1.894351, 5.651525, 10.679329], [3.15894, 7.741264, 10.023437], [1.894351, 2.33905, 9.601147], [3.15894, 4.428788, 8.945255], [1.894351, 6.461857, 8.199358], [3.15894, 1.106497, 7.755652], [1.894351, 3.153552, 7.26111], [4.42353, 4.921206, 5.681647], [3.15894, 6.985206, 6.134146], [3.15894, 2.74755, 5.157038], [3.15894, 9.375625, 15.15162], [4.42353, 3.921961, 15.783178], [3.15894, 6.052104, 16.300645], [4.42353, 8.132839, 16.919518], [3.15894, 2.650113, 17.546011], [4.42353, 4.77967, 18.116128], [3.15894, 6.873918, 18.711357], [4.42353, 8.972831, 19.317715], [5.68812, 1.107482, 0.306869], [6.95271, 3.206395, 0.913228], [5.68812, 5.300643, 1.508456], [6.95271, 7.430201, 2.078573], [5.68812, 1.947474, 2.705067], [6.95271, 4.02821, 3.323939], [5.68812, 6.158352, 3.841406], [6.95271, 0.704688, 4.472964], [4.42353, 7.332763, 14.467547], [4.42353, 3.095107, 13.490438], [3.15894, 5.159107, 13.942937], [5.68812, 6.926762, 12.363475], [4.42353, 8.973816, 11.868933], [5.68812, 3.618457, 11.425226], [4.42353, 5.651525, 10.679329], [5.68812, 7.741264, 10.023437], [4.42353, 2.33905, 9.601147], [5.68812, 4.428788, 8.945255], [4.42353, 6.461857, 8.199358], [5.68812, 1.106497, 7.755652], [4.42353, 3.153552, 7.26111], [6.95271, 4.921206, 5.681647], [5.68812, 6.985206, 6.134146], [5.68812, 2.74755, 5.157038]]}}, {"cell": "Σ9(221) tilt boundary with one P", "site": "in place of one Cu, 0.1 Å from site 1, with like sites only 2.53 Å apart, 10 neighbours at 2.30–2.56 Å and the next at 3.50", "energy_from_the_grain_eV": -0.624, "k_mesh": [4, 4, 2], "energy_eV": -630720.8775587779, "stress_GPa": [[0.7061, -0.0, -0.0], [-0.0, -0.4641, 0.0913], [-0.0, 0.0913, 0.0458]], "total_site_moment_bohr_magnetons": 0.0, "start_made_by": "relaxation in the learned potential PET-OMat", "start_angstrom": {"symbols": ["Cu", "Cu", "Cu", "Cu", "Cu", "Cu", "Cu", "Cu", "Cu", "Cu", "Cu", "Cu", "Cu", "Cu", "Cu", "Cu", "Cu", "Cu", "Cu", "Cu", "Cu", "Cu", "Cu", "Cu", "Cu", "Cu", "Cu", "Cu", "Cu", "Cu", "Cu", "Cu", "Cu", "Cu", "Cu", "Cu", "Cu", "Cu", "Cu", "Cu", "Cu", "Cu", "Cu", "Cu", "Cu", "Cu", "Cu", "Cu", "Cu", "Cu", "Cu", "Cu", "Cu", "Cu", "Cu", "Cu", "Cu", "Cu", "Cu", "Cu", "Cu", "Cu", "P", "Cu", "Cu", "Cu", "Cu", "Cu", "Cu", "Cu", "Cu", "Cu", "Cu", "Cu", "Cu", "Cu", "Cu", "Cu", "Cu", "Cu", "Cu", "Cu", "Cu", "Cu", "Cu", "Cu", "Cu", "Cu", "Cu", "Cu", "Cu", "Cu", "Cu", "Cu", "Cu", "Cu"], "cell": [[7.587539, 0.0, 0.0], [0.0, 7.587539, 0.0], [0.0, 2.402721, 19.598203]], "positions": [[5.689539, 9.3779, 15.158917], [6.953654, 3.926298, 15.787877], [5.688938, 6.058857, 16.305628], [6.953654, 8.139167, 16.926864], [5.688603, 2.660518, 17.552349], [6.953654, 4.790128, 18.124118], [5.689419, 6.884009, 18.72131], [6.953654, 8.987532, 19.321212], [0.633567, 1.123522, 0.316158], [1.895969, 3.220637, 0.923935], [0.629622, 5.319506, 1.510402], [1.896062, 7.45302, 2.098567], [0.642306, 1.957385, 2.730043], [1.889876, 4.058939, 3.327665], [0.615447, 6.18241, 3.836536], [1.913397, 0.730177, 4.544198], [6.953654, 7.334283, 14.469252], [6.953654, 3.091764, 13.490631], [5.688365, 5.155446, 13.949516], [0.633556, 6.917671, 12.367062], [6.953654, 8.958581, 11.874601], [0.637151, 3.598357, 11.422752], [6.953654, 5.631812, 10.696468], [0.633319, 7.718117, 10.024474], [6.953654, 2.333779, 9.616956], [0.635257, 4.409833, 8.958301], [6.953654, 6.438858, 8.213882], [0.608525, 1.11226, 7.780102], [6.953654, 3.16533, 7.263346], [1.888806, 4.960306, 5.728962], [0.601528, 7.009741, 6.141], [0.636128, 2.790858, 5.155658], [0.63023, 9.3779, 15.158917], [1.896048, 3.926417, 15.786544], [0.630831, 6.058857, 16.305628], [1.895082, 8.139154, 16.927927], [0.631166, 2.660518, 17.552349], [1.896105, 4.791358, 18.122149], [0.63035, 6.884009, 18.72131], [1.895851, 8.988196, 19.326929], [3.159884, 1.123274, 0.318894], [4.4238, 3.220637, 0.923935], [3.159884, 5.324682, 1.526156], [4.423707, 7.45302, 2.098567], [3.159884, 1.965744, 2.725844], [4.429893, 4.058939, 3.327665], [3.159884, 6.179964, 3.860213], [4.406372, 0.730177, 4.544198], [1.896803, 7.335349, 14.467688], [1.895752, 3.086995, 13.491751], [0.631404, 5.155446, 13.949516], [3.159884, 6.920773, 12.355049], [1.89774, 8.964226, 11.860265], [3.159884, 3.601026, 11.422381], [1.896449, 5.644304, 10.672628], [3.159884, 7.724571, 9.988532], [1.907701, 2.299529, 9.578899], [3.159884, 4.397571, 8.967497], [1.892096, 6.426954, 8.165969], [3.159884, 1.04171, 7.620415], [1.897656, 3.138698, 7.262565], [4.430963, 4.960306, 5.728962], [3.159884, 6.907552, 6.119985], [3.159884, 2.828756, 5.14088], [3.159884, 9.378029, 15.161107], [4.423721, 3.926417, 15.786544], [3.159884, 6.059355, 16.304893], [4.424687, 8.139154, 16.927927], [3.159884, 2.660177, 17.553774], [4.423664, 4.791358, 18.122149], [3.159884, 6.88792, 18.725291], [4.423918, 8.988196, 19.326929], [5.686202, 1.123522, 0.316158], [6.953654, 3.212832, 0.930221], [5.690147, 5.319506, 1.510402], [6.953654, 7.455717, 2.077696], [5.677463, 1.957385, 2.730043], [6.953654, 4.044969, 3.321127], [5.704322, 6.18241, 3.836536], [6.953654, 0.744721, 4.485763], [4.422966, 7.335349, 14.467688], [4.424017, 3.086995, 13.491751], [3.159884, 5.157619, 13.941769], [5.686213, 6.917671, 12.367062], [4.422029, 8.964226, 11.860265], [5.682618, 3.598357, 11.422752], [4.42332, 5.644304, 10.672628], [5.68645, 7.718117, 10.024474], [4.412068, 2.299529, 9.578899], [5.684512, 4.409833, 8.958301], [4.427673, 6.426954, 8.165969], [5.711244, 1.11226, 7.780102], [4.422113, 3.138698, 7.262565], [6.953654, 4.933299, 5.682438], [5.718241, 7.009741, 6.141], [5.683641, 2.790858, 5.155658]]}, "relaxed_by_dft_angstrom": {"symbols": ["Cu", "Cu", "Cu", "Cu", "Cu", "Cu", "Cu", "Cu", "Cu", "Cu", "Cu", "Cu", "Cu", "Cu", "Cu", "Cu", "Cu", "Cu", "Cu", "Cu", "Cu", "Cu", "Cu", "Cu", "Cu", "Cu", "Cu", "Cu", "Cu", "Cu", "Cu", "Cu", "Cu", "Cu", "Cu", "Cu", "Cu", "Cu", "Cu", "Cu", "Cu", "Cu", "Cu", "Cu", "Cu", "Cu", "Cu", "Cu", "Cu", "Cu", "Cu", "Cu", "Cu", "Cu", "Cu", "Cu", "Cu", "Cu", "Cu", "Cu", "Cu", "Cu", "P", "Cu", "Cu", "Cu", "Cu", "Cu", "Cu", "Cu", "Cu", "Cu", "Cu", "Cu", "Cu", "Cu", "Cu", "Cu", "Cu", "Cu", "Cu", "Cu", "Cu", "Cu", "Cu", "Cu", "Cu", "Cu", "Cu", "Cu", "Cu", "Cu", "Cu", "Cu", "Cu", "Cu"], "cell": [[7.587539, 0.0, 0.0], [0.0, 7.587539, 0.0], [0.0, 2.402721, 19.598203]], "positions": [[5.689598, 9.382595, 15.160085], [6.953654, 3.927427, 15.788774], [5.687544, 6.059827, 16.308987], [6.953654, 8.142028, 16.92658], [5.688528, 2.660119, 17.550662], [6.953654, 4.790808, 18.12625], [5.690071, 6.882438, 18.719049], [6.953654, 8.985016, 19.320951], [0.633455, 1.118424, 0.31319], [1.896192, 3.217537, 0.923243], [0.630449, 5.316368, 1.507611], [1.895887, 7.450833, 2.100847], [0.642984, 1.953551, 2.726248], [1.889692, 4.058561, 3.327854], [0.614033, 6.180933, 3.836351], [1.914105, 0.723056, 4.535229], [6.953654, 7.330983, 14.477814], [6.953654, 3.099088, 13.488157], [5.687995, 5.160792, 13.96215], [0.633464, 6.914368, 12.366659], [6.953654, 8.960673, 11.873828], [0.637383, 3.601365, 11.413901], [6.953654, 5.635945, 10.684968], [0.63277, 7.726253, 10.031], [6.953654, 2.338476, 9.617388], [0.636426, 4.412623, 8.951093], [6.953654, 6.447752, 8.224716], [0.606666, 1.109119, 7.787719], [6.953654, 3.158435, 7.258464], [1.890103, 4.953183, 5.717943], [0.600643, 7.002838, 6.145231], [0.636963, 2.787865, 5.147203], [0.63017, 9.382595, 15.160085], [1.895194, 3.926887, 15.787028], [0.632224, 6.059827, 16.308987], [1.894807, 8.141456, 16.927195], [0.631241, 2.660119, 17.550662], [1.896302, 4.790405, 18.124062], [0.629698, 6.882438, 18.719049], [1.895515, 8.986281, 19.327177], [3.159884, 1.118128, 0.316178], [4.423577, 3.217537, 0.923243], [3.159884, 5.320723, 1.525305], [4.423882, 7.450833, 2.100847], [3.159884, 1.963407, 2.722535], [4.430077, 4.058561, 3.327854], [3.159884, 6.178364, 3.859634], [4.405664, 0.723056, 4.535229], [1.896522, 7.336028, 14.473373], [1.895174, 3.095573, 13.489293], [0.631774, 5.160792, 13.96215], [3.159884, 6.917804, 12.35582], [1.897639, 8.967533, 11.861921], [3.159884, 3.602877, 11.413732], [1.89726, 5.647884, 10.660667], [3.159884, 7.732583, 10.001184], [1.906188, 2.30374, 9.580537], [3.159884, 4.397445, 8.961174], [1.892131, 6.439732, 8.183686], [3.159884, 1.045087, 7.647774], [1.894671, 3.132445, 7.259139], [4.429666, 4.953183, 5.717943], [3.159884, 6.90956, 6.130968], [3.159884, 2.823914, 5.136454], [3.159884, 9.383291, 15.160987], [4.424575, 3.926887, 15.787028], [3.159884, 6.059811, 16.309372], [4.424962, 8.141456, 16.927195], [3.159884, 2.658768, 17.550998], [4.423467, 4.790405, 18.124062], [3.159884, 6.887637, 18.723372], [4.424254, 8.986281, 19.327177], [5.686314, 1.118424, 0.31319], [6.953654, 3.209569, 0.931429], [5.68932, 5.316368, 1.507611], [6.953654, 7.450814, 2.077776], [5.676785, 1.953551, 2.726248], [6.953654, 4.044282, 3.316438], [5.705736, 6.180933, 3.836351], [6.953654, 0.736327, 4.480218], [4.423246, 7.336028, 14.473373], [4.424595, 3.095573, 13.489293], [3.159884, 5.163321, 13.958202], [5.686304, 6.914368, 12.366659], [4.42213, 8.967533, 11.861921], [5.682385, 3.601365, 11.413901], [4.422509, 5.647884, 10.660667], [5.686999, 7.726253, 10.031], [4.413581, 2.30374, 9.580537], [5.683343, 4.412623, 8.951093], [4.427638, 6.439732, 8.183686], [5.713102, 1.109119, 7.787719], [4.425098, 3.132445, 7.259139], [6.953654, 4.927524, 5.668724], [5.719126, 7.002838, 6.145231], [5.682805, 2.787865, 5.147203]]}}, {"cell": "Σ9(221) tilt boundary with one P", "site": "interstitial, with like sites only 2.52 Å apart, 8 neighbours at 2.16–2.32 Å and the next at 3.17", "energy_from_the_grain_eV": -0.432, "k_mesh": [4, 4, 2], "energy_eV": -637351.7739082588, "stress_GPa": [[-0.3864, -0.0, -0.0], [-0.0, -1.8964, 0.153], [-0.0, 0.153, -2.9417]], "total_site_moment_bohr_magnetons": 0.0, "start_made_by": "relaxation in the learned potential PET-OMat", "start_angstrom": {"symbols": ["Cu", "Cu", "Cu", "Cu", "Cu", "Cu", "Cu", "Cu", "Cu", "Cu", "Cu", "Cu", "Cu", "Cu", "Cu", "Cu", "Cu", "Cu", "Cu", "Cu", "Cu", "Cu", "Cu", "Cu", "Cu", "Cu", "Cu", "Cu", "Cu", "Cu", "Cu", "Cu", "Cu", "Cu", "Cu", "Cu", "Cu", "Cu", "Cu", "Cu", "Cu", "Cu", "Cu", "Cu", "Cu", "Cu", "Cu", "Cu", "Cu", "Cu", "Cu", "Cu", "Cu", "Cu", "Cu", "Cu", "Cu", "Cu", "Cu", "Cu", "Cu", "Cu", "Cu", "Cu", "Cu", "Cu", "Cu", "Cu", "Cu", "Cu", "Cu", "Cu", "Cu", "Cu", "Cu", "Cu", "Cu", "Cu", "Cu", "Cu", "Cu", "Cu", "Cu", "Cu", "Cu", "Cu", "Cu", "Cu", "Cu", "Cu", "Cu", "Cu", "Cu", "Cu", "Cu", "Cu", "P"], "cell": [[7.587539, 0.0, 0.0], [0.0, 7.587539, 0.0], [0.0, 2.402721, 19.598203]], "positions": [[5.679911, 9.368657, 15.149192], [6.947687, 3.920803, 15.789277], [5.681386, 6.049853, 16.296456], [6.943737, 8.135209, 16.912881], [5.681837, 2.648442, 17.524869], [6.948623, 4.78382, 18.100707], [5.682804, 6.875684, 18.679563], [6.943877, 8.979548, 19.300525], [0.620933, 1.111617, 0.293352], [1.874957, 3.223918, 0.870917], [0.620933, 5.320273, 1.495988], [1.891373, 7.438087, 2.056387], [0.620933, 1.97083, 2.67058], [1.87582, 4.051961, 3.284777], [0.620933, 6.183977, 3.84148], [1.869177, 0.732363, 4.420224], [6.946282, 7.32873, 14.484881], [6.946736, 3.091712, 13.518174], [5.68077, 5.144631, 13.967307], [0.620933, 6.928405, 12.390795], [6.944296, 8.959038, 11.922039], [0.620933, 3.611081, 11.474197], [6.953015, 5.635697, 10.73185], [0.620933, 7.72585, 10.050611], [6.953869, 2.342507, 9.675076], [0.620933, 4.410023, 8.995302], [6.951724, 6.423407, 8.219542], [0.620933, 1.106894, 7.809263], [6.954883, 3.169139, 7.279199], [1.885596, 4.952425, 5.690131], [0.620933, 7.019798, 6.140056], [0.620933, 2.798272, 5.134618], [0.620933, 9.369654, 15.1577], [1.881719, 3.920803, 15.789277], [0.620933, 6.052915, 16.297446], [1.885668, 8.135209, 16.912881], [0.620933, 2.650513, 17.540616], [1.880782, 4.78382, 18.100707], [0.620933, 6.888762, 18.691456], [1.885528, 8.979548, 19.300525], [3.145489, 1.112678, 0.259458], [4.414703, 3.216893, 0.852928], [3.143742, 5.299953, 1.457758], [4.414703, 7.398483, 1.96147], [3.133799, 1.979378, 2.610927], [4.414703, 4.052351, 3.243859], [3.132526, 6.135155, 3.803775], [4.414703, 0.623738, 4.17878], [1.883123, 7.32873, 14.484881], [1.88267, 3.091712, 13.518174], [0.620933, 5.154687, 13.947572], [3.145431, 6.905093, 12.41352], [1.885109, 8.959038, 11.922039], [3.146528, 3.612296, 11.481634], [1.87639, 5.635697, 10.73185], [3.151908, 7.695359, 10.119581], [1.875536, 2.342507, 9.675076], [3.134868, 4.416749, 9.028243], [1.877682, 6.423407, 8.219542], [3.071741, 1.075999, 7.959317], [1.874523, 3.169139, 7.279199], [4.414703, 4.975346, 5.647959], [3.107198, 7.017737, 6.129252], [3.118189, 2.845264, 5.061126], [3.149494, 9.368657, 15.149192], [4.414703, 3.917946, 15.788756], [3.14802, 6.049853, 16.296456], [4.414703, 8.129101, 16.899774], [3.147568, 2.648442, 17.524869], [4.414703, 4.781285, 18.091372], [3.146601, 6.875684, 18.679563], [4.414703, 8.96466, 19.260706], [5.683916, 1.112678, 0.259458], [6.954448, 3.223918, 0.870917], [5.685663, 5.299953, 1.457758], [6.938032, 7.438087, 2.056387], [5.695606, 1.979378, 2.610927], [6.953585, 4.051961, 3.284777], [5.69688, 6.135155, 3.803775], [6.960228, 0.732363, 4.420224], [4.414703, 7.326367, 14.483962], [4.414703, 3.097084, 13.51824], [3.148636, 5.144631, 13.967307], [5.683974, 6.905093, 12.41352], [4.414703, 8.949308, 11.948428], [5.682878, 3.612296, 11.481634], [4.414703, 5.626354, 10.745978], [5.677497, 7.695359, 10.119581], [4.414703, 2.333915, 9.697754], [5.694537, 4.416749, 9.028243], [4.414703, 6.383978, 8.220227], [5.757665, 1.075999, 7.959317], [4.414703, 3.280746, 7.337061], [6.943809, 4.952425, 5.690131], [5.722208, 7.017737, 6.129252], [5.711216, 2.845264, 5.061126], [4.414703, 1.338207, 6.21393]]}, "relaxed_by_dft_angstrom": {"symbols": ["Cu", "Cu", "Cu", "Cu", "Cu", "Cu", "Cu", "Cu", "Cu", "Cu", "Cu", "Cu", "Cu", "Cu", "Cu", "Cu", "Cu", "Cu", "Cu", "Cu", "Cu", "Cu", "Cu", "Cu", "Cu", "Cu", "Cu", "Cu", "Cu", "Cu", "Cu", "Cu", "Cu", "Cu", "Cu", "Cu", "Cu", "Cu", "Cu", "Cu", "Cu", "Cu", "Cu", "Cu", "Cu", "Cu", "Cu", "Cu", "Cu", "Cu", "Cu", "Cu", "Cu", "Cu", "Cu", "Cu", "Cu", "Cu", "Cu", "Cu", "Cu", "Cu", "Cu", "Cu", "Cu", "Cu", "Cu", "Cu", "Cu", "Cu", "Cu", "Cu", "Cu", "Cu", "Cu", "Cu", "Cu", "Cu", "Cu", "Cu", "Cu", "Cu", "Cu", "Cu", "Cu", "Cu", "Cu", "Cu", "Cu", "Cu", "Cu", "Cu", "Cu", "Cu", "Cu", "Cu", "P"], "cell": [[7.587539, 0.0, 0.0], [0.0, 7.587539, 0.0], [0.0, 2.402721, 19.598203]], "positions": [[5.678023, 9.37472, 15.150402], [6.947739, 3.922439, 15.789001], [5.682882, 6.05015, 16.29667], [6.94159, 8.140173, 16.913079], [5.681766, 2.649348, 17.522523], [6.948372, 4.784934, 18.103619], [5.683708, 6.874233, 18.679636], [6.94431, 8.979731, 19.303243], [0.620933, 1.10944, 0.296262], [1.873759, 3.22209, 0.874581], [0.620933, 5.319534, 1.496715], [1.893077, 7.437949, 2.06032], [0.620933, 1.965519, 2.677569], [1.876225, 4.052269, 3.284974], [0.620933, 6.185959, 3.844908], [1.870067, 0.726917, 4.422308], [6.946507, 7.330446, 14.489907], [6.946741, 3.096024, 13.516062], [5.680648, 5.149422, 13.973484], [0.620933, 6.929192, 12.392802], [6.943158, 8.962134, 11.919137], [0.620933, 3.609547, 11.467698], [6.953517, 5.640136, 10.725202], [0.620933, 7.733635, 10.059579], [6.952288, 2.343298, 9.673415], [0.620933, 4.409577, 8.992679], [6.952048, 6.428917, 8.236391], [0.620933, 1.097168, 7.818735], [6.957983, 3.162896, 7.278189], [1.886515, 4.943818, 5.680564], [0.620933, 7.009595, 6.147435], [0.620933, 2.799945, 5.128029], [0.620933, 9.374107, 15.15965], [1.881667, 3.922439, 15.789001], [0.620933, 6.055611, 16.302411], [1.887816, 8.140173, 16.913079], [0.620933, 2.651348, 17.540312], [1.881034, 4.784934, 18.103619], [0.620933, 6.891012, 18.690305], [1.885096, 8.979731, 19.303243], [3.145485, 1.110828, 0.25706], [4.414703, 3.212221, 0.851805], [3.145431, 5.297566, 1.455093], [4.414703, 7.397118, 1.958135], [3.13391, 1.977615, 2.61283], [4.414703, 4.050682, 3.24065], [3.132354, 6.133715, 3.804643], [4.414703, 0.614521, 4.175149], [1.882898, 7.330446, 14.489907], [1.882664, 3.096024, 13.516062], [0.620933, 5.160222, 13.958307], [3.145757, 6.904787, 12.411407], [1.886248, 8.962134, 11.919137], [3.145415, 3.61528, 11.472566], [1.875889, 5.640136, 10.725202], [3.151874, 7.701284, 10.120182], [1.877117, 2.343298, 9.673415], [3.133976, 4.416817, 9.022902], [1.877357, 6.428917, 8.236391], [3.068809, 1.076461, 7.961562], [1.871422, 3.162896, 7.278189], [4.414703, 4.973246, 5.640495], [3.10299, 7.006254, 6.135952], [3.121548, 2.844897, 5.057818], [3.151382, 9.37472, 15.150402], [4.414703, 3.917537, 15.783038], [3.146523, 6.05015, 16.29667], [4.414703, 8.128793, 16.897467], [3.147639, 2.649348, 17.522523], [4.414703, 4.780997, 18.087316], [3.145697, 6.874233, 18.679636], [4.414703, 8.963574, 19.256168], [5.68392, 1.110828, 0.25706], [6.955646, 3.22209, 0.874581], [5.683975, 5.297566, 1.455093], [6.936329, 7.437949, 2.06032], [5.695496, 1.977615, 2.61283], [6.95318, 4.052269, 3.284974], [5.697051, 6.133715, 3.804643], [6.959339, 0.726917, 4.422308], [4.414703, 7.325522, 14.485495], [4.414703, 3.102065, 13.510017], [3.148757, 5.149422, 13.973484], [5.683648, 6.904787, 12.411407], [4.414703, 8.955465, 11.936702], [5.68399, 3.61528, 11.472566], [4.414703, 5.629052, 10.736394], [5.677531, 7.701284, 10.120182], [4.414703, 2.338939, 9.693105], [5.69543, 4.416817, 9.022902], [4.414703, 6.393125, 8.236594], [5.760596, 1.076461, 7.961562], [4.414703, 3.275335, 7.334876], [6.94289, 4.943818, 5.680564], [5.726415, 7.006254, 6.135952], [5.707857, 2.844897, 5.057818], [4.414703, 1.327194, 6.213097]]}}, {"cell": "Σ9(221) tilt boundary with one P", "site": "in place of one Cu, 0.2 Å from site 3, with like sites only 2.53 Å apart, 10 neighbours at 2.30–2.60 Å and the next at 3.40", "energy_from_the_grain_eV": -0.408, "k_mesh": [4, 4, 2], "energy_eV": -630720.6598039019, "stress_GPa": [[0.6827, -0.0, -0.0], [-0.0, -0.2403, 0.3029], [-0.0, 0.3029, -0.3492]], "total_site_moment_bohr_magnetons": 0.0, "start_made_by": "relaxation in the learned potential PET-OMat", "start_angstrom": {"symbols": ["Cu", "Cu", "Cu", "Cu", "Cu", "Cu", "Cu", "Cu", "Cu", "Cu", "Cu", "Cu", "Cu", "Cu", "Cu", "Cu", "Cu", "Cu", "Cu", "Cu", "Cu", "Cu", "Cu", "Cu", "Cu", "Cu", "Cu", "Cu", "Cu", "Cu", "Cu", "Cu", "Cu", "Cu", "Cu", "Cu", "Cu", "Cu", "Cu", "Cu", "Cu", "Cu", "Cu", "Cu", "Cu", "Cu", "Cu", "Cu", "Cu", "Cu", "Cu", "Cu", "Cu", "Cu", "Cu", "Cu", "Cu", "Cu", "Cu", "Cu", "Cu", "Cu", "Cu", "Cu", "Cu", "Cu", "Cu", "Cu", "Cu", "Cu", "Cu", "Cu", "Cu", "Cu", "Cu", "Cu", "Cu", "Cu", "Cu", "Cu", "Cu", "Cu", "Cu", "Cu", "P", "Cu", "Cu", "Cu", "Cu", "Cu", "Cu", "Cu", "Cu", "Cu", "Cu", "Cu"], "cell": [[7.587539, 0.0, 0.0], [0.0, 7.587539, 0.0], [0.0, 2.402721, 19.598203]], "positions": [[5.697609, 9.319538, 15.184291], [6.952849, 3.894627, 15.775669], [5.691015, 5.977892, 16.311141], [6.953336, 8.081066, 16.948569], [5.686156, 2.620072, 17.541578], [6.953852, 4.737868, 18.126813], [5.688256, 6.828797, 18.726926], [6.952093, 8.943794, 19.322651], [0.630705, 1.079248, 0.312318], [1.895356, 3.17615, 0.926968], [0.630705, 5.278334, 1.515207], [1.896032, 7.416509, 2.078825], [0.630705, 1.930333, 2.719781], [1.895148, 4.008698, 3.332513], [0.630705, 6.160051, 3.833978], [1.895994, 0.701949, 4.483345], [6.950634, 7.255797, 14.535378], [6.969843, 3.062818, 13.525455], [5.672277, 5.117874, 13.81354], [0.630705, 7.041402, 12.420837], [6.962005, 9.057151, 11.805481], [0.630705, 3.687004, 11.455205], [6.946077, 5.738675, 10.764757], [0.630705, 7.788935, 10.008232], [6.971996, 2.412674, 9.561745], [0.630705, 4.529967, 9.005378], [6.950913, 6.526072, 8.213693], [0.630705, 1.172235, 7.70887], [6.956118, 3.260459, 7.288211], [1.895264, 4.937954, 5.645994], [0.630705, 6.986789, 6.142294], [0.630705, 2.739523, 5.195386], [0.630705, 9.315966, 15.171475], [1.8961, 3.894627, 15.775669], [0.630705, 5.994764, 16.326198], [1.895613, 8.081066, 16.948569], [0.630705, 2.614625, 17.545253], [1.895097, 4.737868, 18.126813], [0.630705, 6.83378, 18.732939], [1.896855, 8.943794, 19.322651], [3.161386, 1.081178, 0.308734], [4.424474, 3.17392, 0.918929], [3.160262, 5.275858, 1.514091], [4.424474, 7.416027, 2.077855], [3.160542, 1.931091, 2.718408], [4.424474, 4.008312, 3.332013], [3.16046, 6.158752, 3.833263], [4.424474, 0.702192, 4.483668], [1.898315, 7.255797, 14.535378], [1.879106, 3.062818, 13.525455], [0.630705, 5.15162, 13.901411], [3.179925, 7.098443, 12.427305], [1.886943, 9.057151, 11.805481], [3.140627, 3.690459, 11.450369], [1.902872, 5.738675, 10.764757], [3.148305, 7.794098, 9.989969], [1.876953, 2.412674, 9.561745], [3.157578, 4.515819, 9.00565], [1.898035, 6.526072, 8.213693], [3.157729, 1.178462, 7.69469], [1.89283, 3.260459, 7.288211], [4.424474, 4.933522, 5.651739], [3.160419, 6.983804, 6.140335], [3.161091, 2.739933, 5.198489], [3.15134, 9.319538, 15.184291], [4.424474, 3.872348, 15.696053], [3.157934, 5.977892, 16.311141], [4.424474, 8.081153, 16.949872], [3.162793, 2.620072, 17.541578], [4.424474, 4.730395, 18.098838], [3.160692, 6.828797, 18.726926], [4.424474, 8.942438, 19.321534], [5.687563, 1.081178, 0.308734], [6.953592, 3.17615, 0.926968], [5.688687, 5.275858, 1.514091], [6.952917, 7.416509, 2.078825], [5.688407, 1.931091, 2.718408], [6.9538, 4.008698, 3.332513], [5.688489, 6.158752, 3.833263], [6.952955, 0.701949, 4.483345], [4.424474, 7.233054, 14.570548], [4.424474, 2.896875, 13.421128], [3.176672, 5.117874, 13.81354], [5.669023, 7.098443, 12.427305], [4.424474, 8.998113, 11.67382], [5.708321, 3.690459, 11.450369], [4.424474, 5.711797, 10.762353], [5.700643, 7.794098, 9.989969], [4.424474, 2.401409, 9.593005], [5.691371, 4.515819, 9.00565], [4.424474, 6.518813, 8.209955], [5.691219, 1.178462, 7.69469], [4.424474, 3.25548, 7.30307], [6.953684, 4.937954, 5.645994], [5.68853, 6.983804, 6.140335], [5.687858, 2.739933, 5.198489]]}, "relaxed_by_dft_angstrom": {"symbols": ["Cu", "Cu", "Cu", "Cu", "Cu", "Cu", "Cu", "Cu", "Cu", "Cu", "Cu", "Cu", "Cu", "Cu", "Cu", "Cu", "Cu", "Cu", "Cu", "Cu", "Cu", "Cu", "Cu", "Cu", "Cu", "Cu", "Cu", "Cu", "Cu", "Cu", "Cu", "Cu", "Cu", "Cu", "Cu", "Cu", "Cu", "Cu", "Cu", "Cu", "Cu", "Cu", "Cu", "Cu", "Cu", "Cu", "Cu", "Cu", "Cu", "Cu", "Cu", "Cu", "Cu", "Cu", "Cu", "Cu", "Cu", "Cu", "Cu", "Cu", "Cu", "Cu", "Cu", "Cu", "Cu", "Cu", "Cu", "Cu", "Cu", "Cu", "Cu", "Cu", "Cu", "Cu", "Cu", "Cu", "Cu", "Cu", "Cu", "Cu", "Cu", "Cu", "Cu", "Cu", "P", "Cu", "Cu", "Cu", "Cu", "Cu", "Cu", "Cu", "Cu", "Cu", "Cu", "Cu"], "cell": [[7.587539, 0.0, 0.0], [0.0, 7.587539, 0.0], [0.0, 2.402721, 19.598203]], "positions": [[5.699351, 9.328143, 15.185425], [6.95308, 3.896954, 15.774142], [5.691234, 5.981295, 16.310944], [6.954451, 8.087028, 16.946648], [5.687142, 2.622809, 17.541037], [6.952907, 4.74116, 18.129281], [5.687942, 6.83244, 18.7219], [6.952434, 8.945909, 19.322943], [0.630705, 1.078493, 0.310819], [1.89614, 3.175844, 0.928156], [0.630705, 5.276464, 1.511979], [1.895444, 7.413448, 2.081423], [0.630705, 1.924755, 2.718512], [1.894862, 4.007453, 3.329806], [0.630705, 6.15567, 3.836796], [1.896385, 0.694035, 4.48164], [6.950846, 7.255886, 14.542487], [6.970795, 3.078234, 13.519384], [5.672087, 5.128504, 13.826654], [0.630705, 7.04128, 12.422858], [6.965002, 9.058114, 11.808369], [0.630705, 3.681573, 11.437607], [6.942566, 5.734433, 10.764531], [0.630705, 7.791158, 10.021673], [6.974701, 2.410778, 9.56023], [0.630705, 4.525753, 9.001692], [6.950626, 6.532334, 8.229548], [0.630705, 1.165414, 7.72437], [6.955358, 3.248764, 7.284161], [1.896559, 4.930014, 5.640321], [0.630705, 6.981098, 6.148691], [0.630705, 2.738159, 5.184193], [0.630705, 9.323623, 15.167227], [1.895869, 3.896954, 15.774142], [0.630705, 5.995933, 16.330607], [1.894497, 8.087028, 16.946648], [0.630705, 2.618088, 17.541942], [1.896041, 4.74116, 18.129281], [0.630705, 6.836537, 18.730773], [1.896514, 8.945909, 19.322943], [3.160486, 1.079954, 0.30952], [4.424474, 3.172719, 0.917002], [3.15994, 5.273819, 1.510532], [4.424474, 7.414574, 2.081364], [3.160717, 1.926749, 2.718561], [4.424474, 4.006844, 3.325718], [3.160177, 6.155739, 3.834008], [4.424474, 0.693365, 4.484024], [1.898102, 7.255886, 14.542487], [1.878154, 3.078234, 13.519384], [0.630705, 5.159207, 13.916959], [3.180063, 7.096325, 12.42554], [1.883947, 9.058114, 11.808369], [3.141644, 3.682065, 11.433908], [1.906383, 5.734433, 10.764531], [3.147998, 7.799543, 9.999252], [1.874248, 2.410778, 9.56023], [3.157369, 4.511916, 9.001789], [1.898323, 6.532334, 8.229548], [3.158006, 1.169384, 7.705472], [1.893591, 3.248764, 7.284161], [4.424474, 4.925425, 5.641479], [3.160024, 6.975085, 6.145741], [3.160232, 2.739249, 5.186015], [3.149598, 9.328143, 15.185425], [4.424474, 3.873409, 15.698358], [3.157715, 5.981295, 16.310944], [4.424474, 8.087349, 16.946403], [3.161806, 2.622809, 17.541037], [4.424474, 4.733465, 18.099361], [3.161007, 6.83244, 18.7219], [4.424474, 8.945924, 19.322403], [5.688462, 1.079954, 0.30952], [6.952808, 3.175844, 0.928156], [5.689008, 5.273819, 1.510532], [6.953505, 7.413448, 2.081423], [5.688232, 1.926749, 2.718561], [6.954087, 4.007453, 3.329806], [5.688772, 6.155739, 3.834008], [6.952563, 0.694035, 4.48164], [4.424474, 7.240182, 14.575678], [4.424474, 2.923157, 13.422443], [3.176861, 5.128504, 13.826654], [5.668886, 7.096325, 12.42554], [4.424474, 9.016441, 11.673776], [5.707305, 3.682065, 11.433908], [4.424474, 5.706806, 10.759728], [5.700951, 7.799543, 9.999252], [4.424474, 2.396915, 9.57684], [5.691579, 4.511916, 9.001789], [4.424474, 6.524218, 8.224584], [5.690942, 1.169384, 7.705472], [4.424474, 3.248272, 7.294241], [6.95239, 4.930014, 5.640321], [5.688925, 6.975085, 6.145741], [5.688717, 2.739249, 5.186015]]}}, {"cell": "Σ9(221) tilt boundary with one P", "site": "in place of one Cu, 0.2 Å from site 4, with like sites only 2.53 Å apart, 10 neighbours at 2.31–2.56 Å and the next at 3.30", "energy_from_the_grain_eV": -0.368, "k_mesh": [4, 4, 2], "energy_eV": -630720.620985361, "stress_GPa": [[0.7552, -0.0, -0.0], [-0.0, -0.5714, -0.4604], [-0.0, -0.4604, -0.2937]], "total_site_moment_bohr_magnetons": 0.0, "start_made_by": "relaxation in the learned potential PET-OMat", "start_angstrom": {"symbols": ["Cu", "Cu", "Cu", "Cu", "Cu", "Cu", "Cu", "Cu", "Cu", "Cu", "Cu", "Cu", "Cu", "Cu", "Cu", "Cu", "Cu", "Cu", "Cu", "Cu", "Cu", "Cu", "Cu", "Cu", "Cu", "Cu", "Cu", "Cu", "Cu", "Cu", "Cu", "Cu", "Cu", "Cu", "Cu", "Cu", "Cu", "Cu", "Cu", "Cu", "Cu", "Cu", "Cu", "Cu", "Cu", "Cu", "Cu", "Cu", "Cu", "Cu", "Cu", "Cu", "Cu", "Cu", "Cu", "Cu", "Cu", "Cu", "Cu", "Cu", "Cu", "P", "Cu", "Cu", "Cu", "Cu", "Cu", "Cu", "Cu", "Cu", "Cu", "Cu", "Cu", "Cu", "Cu", "Cu", "Cu", "Cu", "Cu", "Cu", "Cu", "Cu", "Cu", "Cu", "Cu", "Cu", "Cu", "Cu", "Cu", "Cu", "Cu", "Cu", "Cu", "Cu", "Cu", "Cu"], "cell": [[7.587539, 0.0, 0.0], [0.0, 7.587539, 0.0], [0.0, 2.402721, 19.598203]], "positions": [[5.689922, 9.374093, 15.15404], [6.952875, 3.924568, 15.780131], [5.689079, 6.032462, 16.311321], [6.953636, 8.120208, 16.93021], [5.688857, 2.638471, 17.541752], [6.953941, 4.755624, 18.125386], [5.688358, 6.845983, 18.716837], [6.954283, 8.950177, 19.315278], [0.630705, 1.071787, 0.318287], [1.893624, 3.162339, 0.91994], [0.630705, 5.269683, 1.504202], [1.898948, 7.392003, 2.084666], [0.630705, 1.880099, 2.732949], [1.877814, 3.967658, 3.299], [0.630705, 6.131656, 3.837693], [1.905832, 0.645757, 4.520228], [6.952363, 7.322331, 14.510975], [6.953715, 3.112591, 13.500658], [5.686882, 5.179186, 13.906405], [0.630705, 7.025388, 12.410622], [6.95418, 9.044211, 11.845255], [0.630705, 3.6746, 11.438172], [6.952286, 5.734125, 10.749687], [0.630705, 7.806872, 10.03845], [6.952221, 2.384848, 9.587192], [0.630705, 4.508359, 9.007792], [6.954592, 6.533953, 8.256454], [0.630705, 1.133445, 7.720096], [6.971474, 3.220508, 7.314555], [1.886338, 4.86424, 5.630269], [0.630705, 6.918208, 6.170015], [0.630705, 2.682118, 5.20146], [0.630705, 9.374325, 15.154186], [1.896074, 3.924568, 15.780131], [0.630705, 6.034987, 16.316485], [1.895313, 8.120208, 16.93021], [0.630705, 2.6388, 17.543497], [1.895008, 4.755624, 18.125386], [0.630705, 6.847969, 18.720756], [1.894666, 8.950177, 19.315278], [3.160206, 1.075154, 0.311487], [4.424474, 3.164553, 0.927348], [3.15872, 5.264245, 1.49494], [4.424474, 7.395932, 2.080386], [3.1575, 1.892955, 2.72691], [4.424474, 3.969741, 3.316708], [3.147741, 6.122215, 3.820472], [4.424474, 0.668134, 4.515545], [1.896586, 7.322331, 14.510975], [1.895234, 3.112591, 13.500658], [0.630705, 5.179583, 13.923938], [3.16561, 7.041019, 12.401968], [1.894769, 9.044211, 11.845255], [3.161209, 3.671486, 11.432534], [1.896662, 5.734125, 10.749687], [3.153113, 7.825558, 10.009573], [1.896728, 2.384848, 9.587192], [3.150761, 4.507649, 9.015799], [1.894357, 6.533953, 8.256454], [3.176822, 1.172813, 7.624744], [1.877475, 3.220508, 7.314555], [4.424474, 4.896914, 5.473644], [3.181741, 6.854159, 6.178196], [3.142545, 2.685487, 5.194096], [3.159027, 9.374093, 15.15404], [4.424474, 3.922646, 15.772241], [3.15987, 6.032462, 16.311321], [4.424474, 8.11968, 16.928021], [3.160092, 2.638471, 17.541752], [4.424474, 4.755989, 18.122683], [3.16059, 6.845983, 18.716837], [4.424474, 8.95007, 19.312201], [5.688743, 1.075154, 0.311487], [6.955325, 3.162339, 0.91994], [5.690229, 5.264245, 1.49494], [6.950001, 7.392003, 2.084666], [5.691449, 1.892955, 2.72691], [6.971134, 3.967658, 3.299], [5.701208, 6.122215, 3.820472], [6.943116, 0.645757, 4.520228], [4.424474, 7.320732, 14.512468], [4.424474, 3.094815, 13.490642], [3.162067, 5.179186, 13.906405], [5.683339, 7.041019, 12.401968], [4.424474, 9.061374, 11.782704], [5.687739, 3.671486, 11.432534], [4.424474, 5.73641, 10.746945], [5.695835, 7.825558, 10.009573], [4.424474, 2.403749, 9.496561], [5.698188, 4.507649, 9.015799], [4.424474, 6.556584, 8.297138], [5.672127, 1.172813, 7.624744], [4.424474, 3.397754, 7.213061], [6.962611, 4.86424, 5.630269], [5.667208, 6.854159, 6.178196], [5.706403, 2.685487, 5.194096]]}, "relaxed_by_dft_angstrom": {"symbols": ["Cu", "Cu", "Cu", "Cu", "Cu", "Cu", "Cu", "Cu", "Cu", "Cu", "Cu", "Cu", "Cu", "Cu", "Cu", "Cu", "Cu", "Cu", "Cu", "Cu", "Cu", "Cu", "Cu", "Cu", "Cu", "Cu", "Cu", "Cu", "Cu", "Cu", "Cu", "Cu", "Cu", "Cu", "Cu", "Cu", "Cu", "Cu", "Cu", "Cu", "Cu", "Cu", "Cu", "Cu", "Cu", "Cu", "Cu", "Cu", "Cu", "Cu", "Cu", "Cu", "Cu", "Cu", "Cu", "Cu", "Cu", "Cu", "Cu", "Cu", "Cu", "P", "Cu", "Cu", "Cu", "Cu", "Cu", "Cu", "Cu", "Cu", "Cu", "Cu", "Cu", "Cu", "Cu", "Cu", "Cu", "Cu", "Cu", "Cu", "Cu", "Cu", "Cu", "Cu", "Cu", "Cu", "Cu", "Cu", "Cu", "Cu", "Cu", "Cu", "Cu", "Cu", "Cu", "Cu"], "cell": [[7.587539, 0.0, 0.0], [0.0, 7.587539, 0.0], [0.0, 2.402721, 19.598203]], "positions": [[5.690322, 9.378289, 15.154262], [6.95297, 3.9249, 15.779951], [5.689129, 6.032136, 16.313652], [6.953057, 8.12212, 16.931526], [5.689671, 2.636245, 17.539898], [6.953242, 4.754076, 18.127283], [5.688959, 6.844954, 18.71502], [6.954872, 8.948892, 19.317615], [0.630705, 1.070535, 0.318818], [1.894717, 3.161605, 0.921497], [0.630705, 5.265282, 1.504198], [1.898526, 7.391537, 2.08818], [0.630705, 1.880212, 2.731381], [1.87623, 3.969833, 3.298023], [0.630705, 6.132109, 3.839656], [1.906428, 0.644607, 4.522125], [6.95251, 7.319678, 14.518382], [6.95475, 3.119478, 13.498747], [5.686258, 5.183089, 13.920169], [0.630705, 7.022179, 12.409204], [6.952584, 9.047968, 11.845558], [0.630705, 3.676966, 11.427047], [6.953326, 5.734668, 10.738186], [0.630705, 7.814597, 10.049587], [6.95326, 2.387732, 9.583658], [0.630705, 4.511139, 8.993302], [6.954478, 6.548818, 8.270943], [0.630705, 1.127708, 7.729437], [6.974087, 3.207856, 7.305279], [1.886168, 4.864274, 5.626348], [0.630705, 6.908911, 6.175435], [0.630705, 2.689716, 5.183546], [0.630705, 9.377599, 15.158748], [1.895978, 3.9249, 15.779951], [0.630705, 6.033834, 16.320883], [1.895891, 8.12212, 16.931526], [0.630705, 2.63952, 17.543599], [1.895706, 4.754076, 18.127283], [0.630705, 6.84637, 18.718672], [1.894077, 8.948892, 19.317615], [3.160824, 1.070681, 0.309056], [4.424474, 3.161269, 0.926216], [3.158721, 5.264131, 1.494161], [4.424474, 7.393347, 2.08221], [3.157513, 1.891528, 2.72516], [4.424474, 3.973975, 3.302585], [3.147318, 6.123704, 3.824176], [4.424474, 0.668903, 4.511851], [1.896439, 7.319678, 14.518382], [1.894199, 3.119478, 13.498747], [0.630705, 5.183455, 13.93501], [3.164454, 7.03637, 12.399247], [1.896365, 9.047968, 11.845558], [3.15963, 3.673042, 11.426457], [1.895622, 5.734668, 10.738186], [3.15326, 7.830751, 10.015972], [1.895688, 2.387732, 9.583658], [3.149171, 4.506999, 9.008526], [1.894471, 6.548818, 8.270943], [3.177406, 1.166379, 7.638619], [1.874862, 3.207856, 7.305279], [4.424474, 4.881755, 5.468865], [3.182618, 6.855862, 6.181807], [3.143882, 2.688853, 5.180569], [3.158627, 9.378289, 15.154262], [4.424474, 3.920496, 15.773689], [3.15982, 6.032136, 16.313652], [4.424474, 8.120627, 16.924688], [3.159278, 2.636245, 17.539898], [4.424474, 4.755973, 18.123147], [3.15999, 6.844954, 18.71502], [4.424474, 8.948109, 19.309961], [5.688125, 1.070681, 0.309056], [6.954232, 3.161605, 0.921497], [5.690228, 5.264131, 1.494161], [6.950423, 7.391537, 2.08818], [5.691435, 1.891528, 2.72516], [6.972719, 3.969833, 3.298023], [5.70163, 6.123704, 3.824176], [6.942521, 0.644607, 4.522125], [4.424474, 7.320115, 14.514188], [4.424474, 3.101451, 13.487701], [3.162691, 5.183089, 13.920169], [5.684495, 7.03637, 12.399247], [4.424474, 9.062531, 11.78502], [5.689318, 3.673042, 11.426457], [4.424474, 5.735645, 10.736258], [5.695688, 7.830751, 10.015972], [4.424474, 2.409245, 9.502857], [5.699778, 4.506999, 9.008526], [4.424474, 6.560442, 8.30745], [5.671542, 1.166379, 7.638619], [4.424474, 3.372984, 7.213503], [6.962781, 4.864274, 5.626348], [5.666331, 6.855862, 6.181807], [5.705067, 2.688853, 5.180569]]}}, {"cell": "clean Σ5(100) twist boundary", "dft_version": "0.2.0", "k_mesh": [4, 4, 2], "energy_eV": -663116.5369925527, "stress_GPa": [[1.9178, -0.0, -0.0], [-0.0, 1.9178, -0.0], [-0.0, -0.0, 0.3681]], "total_site_moment_bohr_magnetons": 0.0, "start_made_by": "relaxation in the learned potential PET-OMat", "start_angstrom": {"symbols": ["Cu", "Cu", "Cu", "Cu", "Cu", "Cu", "Cu", "Cu", "Cu", "Cu", "Cu", "Cu", "Cu", "Cu", "Cu", "Cu", "Cu", "Cu", "Cu", "Cu", "Cu", "Cu", "Cu", "Cu", "Cu", "Cu", "Cu", "Cu", "Cu", "Cu", "Cu", "Cu", "Cu", "Cu", "Cu", "Cu", "Cu", "Cu", "Cu", "Cu", "Cu", "Cu", "Cu", "Cu", "Cu", "Cu", "Cu", "Cu", "Cu", "Cu", "Cu", "Cu", "Cu", "Cu", "Cu", "Cu", "Cu", "Cu", "Cu", "Cu", "Cu", "Cu", "Cu", "Cu", "Cu", "Cu", "Cu", "Cu", "Cu", "Cu", "Cu", "Cu", "Cu", "Cu", "Cu", "Cu", "Cu", "Cu", "Cu", "Cu", "Cu", "Cu", "Cu", "Cu", "Cu", "Cu", "Cu", "Cu", "Cu", "Cu", "Cu", "Cu", "Cu", "Cu", "Cu", "Cu", "Cu", "Cu", "Cu", "Cu"], "cell": [[7.587539, -2.52918, 0.0], [2.52918, 7.587539, 0.0], [0.0, 0.0, 18.470154]], "positions": [[7.261656, 2.404228, 14.941692], [2.287667, 2.34322, 14.941692], [2.275986, 4.945088, 14.718425], [9.851844, 5.017777, 14.941692], [7.407034, -0.10159, 14.941692], [8.618643, 3.662441, 16.676034], [3.520868, 3.698556, 16.676034], [6.051698, 1.131611, 16.676034], [1.011396, 1.151319, 16.74681], [8.616992, 1.171027, 16.676034], [9.851674, 4.936952, 0.010568], [7.326209, -0.10142, 0.010568], [7.342481, 2.404058, 0.010568], [2.287837, 2.424045, 0.010568], [2.275986, 4.945088, 0.010568], [1.011396, 1.151319, 1.74448], [8.616992, 1.171027, 1.815255], [8.618643, 3.662441, 1.815255], [3.520868, 3.698556, 1.815255], [6.051698, 1.131611, 1.815255], [2.287667, 2.34322, 3.549598], [2.275986, 4.945088, 3.772865], [4.793484, 2.488598, 3.549598], [7.407034, -0.10159, 3.549598], [7.261656, 2.404228, 3.549598], [8.144241, 2.110033, 12.784675], [2.581862, 3.225805, 12.784675], [9.557648, 4.135192, 12.784675], [6.524449, 0.192605, 12.784675], [1.011396, 1.151319, 13.007942], [2.275986, 4.945088, 10.979556], [4.32593, 3.430202, 11.050332], [6.320052, 1.936674, 11.050332], [8.348638, 0.365964, 11.050332], [7.81358, 3.930795, 11.050332], [6.58921, 0.144246, 9.245645], [1.011396, 1.151319, 9.245645], [8.07948, 2.158392, 9.245645], [2.533503, 3.161043, 9.245645], [9.606008, 4.199954, 9.245645], [8.348638, 0.365964, 7.440958], [2.755221, 1.401616, 7.440958], [2.275986, 4.945088, 7.511734], [4.32593, 3.430202, 7.440958], [6.320052, 1.936674, 7.440958], [2.581862, 3.225805, 5.706615], [9.557648, 4.135192, 5.706615], [6.524449, 0.192605, 5.706615], [1.011396, 1.151319, 5.483348], [8.144241, 2.110033, 5.706615], [2.203297, -0.124952, 14.941692], [7.346026, 4.872399, 14.941692], [4.805165, -0.113271, 14.718425], [4.793484, 2.488598, 14.941692], [4.877854, 4.956769, 14.941692], [3.560284, 1.133261, 16.676034], [6.050047, -1.359803, 16.676034], [3.522518, 6.18997, 16.676034], [6.069755, 3.680498, 16.74681], [6.087813, 6.229386, 16.676034], [4.793315, 2.407773, 0.010568], [4.797029, 4.956939, 0.010568], [2.284122, -0.125121, 0.010568], [7.346196, 4.953224, 0.010568], [4.805165, -0.113271, 0.010568], [6.069755, 3.680498, 1.74448], [6.087813, 6.229386, 1.815255], [3.560284, 1.133261, 1.815255], [6.050047, -1.359803, 1.815255], [3.522518, 6.18997, 1.815255], [7.346026, 4.872399, 3.549598], [4.805165, -0.113271, 3.772865], [9.851844, 5.017777, 3.549598], [4.877854, 4.956769, 3.549598], [2.203297, -0.124952, 3.549598], [3.085882, -0.419147, 12.784675], [7.640221, 5.754985, 12.784675], [4.499289, 1.606012, 12.784675], [3.995269, 5.250964, 12.784675], [6.069755, 3.680498, 13.007942], [4.805165, -0.113271, 10.979556], [6.85511, -1.628157, 11.050332], [3.790872, 6.995033, 11.050332], [5.819459, 5.424323, 11.050332], [2.755221, 1.401616, 11.050332], [4.060031, 5.202605, 9.245645], [6.069755, 3.680498, 9.245645], [3.021121, -0.370788, 9.245645], [7.591862, 5.690223, 9.245645], [4.547649, 1.670774, 9.245645], [5.819459, 5.424323, 7.440958], [7.81358, 3.930795, 7.440958], [4.805165, -0.113271, 7.511734], [6.85511, -1.628157, 7.440958], [3.790872, 6.995033, 7.440958], [7.640221, 5.754985, 5.706615], [4.499289, 1.606012, 5.706615], [3.995269, 5.250964, 5.706615], [6.069755, 3.680498, 5.483348], [3.085882, -0.419147, 5.706615]]}, "relaxed_by_dft_angstrom": {"symbols": ["Cu", "Cu", "Cu", "Cu", "Cu", "Cu", "Cu", "Cu", "Cu", "Cu", "Cu", "Cu", "Cu", "Cu", "Cu", "Cu", "Cu", "Cu", "Cu", "Cu", "Cu", "Cu", "Cu", "Cu", "Cu", "Cu", "Cu", "Cu", "Cu", "Cu", "Cu", "Cu", "Cu", "Cu", "Cu", "Cu", "Cu", "Cu", "Cu", "Cu", "Cu", "Cu", "Cu", "Cu", "Cu", "Cu", "Cu", "Cu", "Cu", "Cu", "Cu", "Cu", "Cu", "Cu", "Cu", "Cu", "Cu", "Cu", "Cu", "Cu", "Cu", "Cu", "Cu", "Cu", "Cu", "Cu", "Cu", "Cu", "Cu", "Cu", "Cu", "Cu", "Cu", "Cu", "Cu", "Cu", "Cu", "Cu", "Cu", "Cu", "Cu", "Cu", "Cu", "Cu", "Cu", "Cu", "Cu", "Cu", "Cu", "Cu", "Cu", "Cu", "Cu", "Cu", "Cu", "Cu", "Cu", "Cu", "Cu", "Cu"], "cell": [[7.587539, -2.52918, 0.0], [2.52918, 7.587539, 0.0], [0.0, 0.0, 18.470154]], "positions": [[7.261656, 2.404228, 14.941692], [2.287667, 2.34322, 14.941692], [2.275986, 4.945088, 14.718425], [9.851844, 5.017777, 14.941692], [7.407034, -0.10159, 14.941692], [8.618643, 3.662441, 16.676035], [3.520868, 3.698556, 16.676035], [6.051698, 1.131611, 16.676035], [1.011396, 1.151319, 16.74681], [8.616992, 1.171027, 16.676035], [9.851674, 4.936952, 0.010568], [7.326209, -0.10142, 0.010568], [7.342481, 2.404058, 0.010568], [2.287836, 2.424045, 0.010568], [2.275986, 4.945088, 0.010568], [1.011396, 1.151319, 1.744479], [8.616992, 1.171027, 1.815255], [8.618643, 3.662441, 1.815255], [3.520868, 3.698556, 1.815255], [6.051698, 1.131611, 1.815255], [2.287667, 2.34322, 3.549598], [2.275986, 4.945088, 3.772865], [4.793484, 2.488598, 3.549598], [7.407034, -0.10159, 3.549598], [7.261656, 2.404228, 3.549598], [8.144241, 2.110032, 12.784675], [2.581862, 3.225805, 12.784675], [9.557649, 4.135192, 12.784675], [6.524449, 0.192605, 12.784675], [1.011396, 1.151319, 13.007942], [2.275986, 4.945088, 10.979556], [4.32593, 3.430202, 11.050332], [6.320052, 1.936674, 11.050332], [8.348638, 0.365964, 11.050332], [7.81358, 3.930795, 11.050332], [6.58921, 0.144246, 9.245645], [1.011396, 1.151319, 9.245645], [8.07948, 2.158392, 9.245645], [2.533503, 3.161043, 9.245645], [9.606008, 4.199954, 9.245645], [8.348638, 0.365964, 7.440958], [2.755221, 1.401616, 7.440958], [2.275986, 4.945088, 7.511733], [4.32593, 3.430202, 7.440958], [6.320052, 1.936674, 7.440958], [2.581862, 3.225805, 5.706615], [9.557649, 4.135192, 5.706615], [6.524449, 0.192605, 5.706615], [1.011396, 1.151319, 5.483348], [8.144241, 2.110032, 5.706615], [2.203297, -0.124952, 14.941692], [7.346026, 4.872399, 14.941692], [4.805165, -0.113271, 14.718425], [4.793484, 2.488598, 14.941692], [4.877854, 4.956769, 14.941692], [3.560283, 1.133261, 16.676035], [6.050047, -1.359803, 16.676035], [3.522518, 6.18997, 16.676035], [6.069755, 3.680498, 16.74681], [6.087813, 6.229386, 16.676035], [4.793315, 2.407773, 0.010568], [4.797029, 4.956939, 0.010568], [2.284122, -0.125122, 0.010568], [7.346196, 4.953224, 0.010568], [4.805165, -0.113271, 0.010568], [6.069755, 3.680498, 1.744479], [6.087813, 6.229386, 1.815255], [3.560283, 1.133261, 1.815255], [6.050047, -1.359803, 1.815255], [3.522518, 6.18997, 1.815255], [7.346026, 4.872399, 3.549598], [4.805165, -0.113271, 3.772865], [9.851844, 5.017777, 3.549598], [4.877854, 4.956769, 3.549598], [2.203297, -0.124952, 3.549598], [3.085882, -0.419147, 12.784675], [7.640221, 5.754985, 12.784675], [4.499289, 1.606012, 12.784675], [3.995269, 5.250964, 12.784675], [6.069755, 3.680498, 13.007942], [4.805165, -0.113271, 10.979556], [6.85511, -1.628158, 11.050332], [3.790872, 6.995033, 11.050332], [5.819459, 5.424323, 11.050332], [2.755221, 1.401616, 11.050332], [4.060031, 5.202605, 9.245645], [6.069755, 3.680498, 9.245645], [3.02112, -0.370788, 9.245645], [7.591862, 5.690223, 9.245645], [4.547648, 1.670774, 9.245645], [5.819459, 5.424323, 7.440958], [7.81358, 3.930795, 7.440958], [4.805165, -0.113271, 7.511733], [6.85511, -1.628158, 7.440958], [3.790872, 6.995033, 7.440958], [7.640221, 5.754985, 5.706615], [4.499289, 1.606012, 5.706615], [3.995269, 5.250964, 5.706615], [6.069755, 3.680498, 5.483348], [3.085882, -0.419147, 5.706615]]}}, {"cell": "Σ5(100) twist boundary with one P", "site": "interstitial, with like sites only 2.59 Å apart, 9 neighbours at 2.21–2.47 Å and the next at 3.11", "energy_from_the_grain_eV": -0.651, "k_mesh": [4, 4, 2], "energy_eV": -663876.2417254982, "stress_GPa": [[0.081, 0.0298, -0.2695], [0.0298, -0.0069, -0.5515], [-0.2695, -0.5515, -0.9764]], "total_site_moment_bohr_magnetons": 0.0, "start_made_by": "relaxation in the learned potential PET-OMat", "start_angstrom": {"symbols": ["Cu", "Cu", "Cu", "Cu", "Cu", "Cu", "Cu", "Cu", "Cu", "Cu", "Cu", "Cu", "Cu", "Cu", "Cu", "Cu", "Cu", "Cu", "Cu", "Cu", "Cu", "Cu", "Cu", "Cu", "Cu", "Cu", "Cu", "Cu", "Cu", "Cu", "Cu", "Cu", "Cu", "Cu", "Cu", "Cu", "Cu", "Cu", "Cu", "Cu", "Cu", "Cu", "Cu", "Cu", "Cu", "Cu", "Cu", "Cu", "Cu", "Cu", "Cu", "Cu", "Cu", "Cu", "Cu", "Cu", "Cu", "Cu", "Cu", "Cu", "Cu", "Cu", "Cu", "Cu", "Cu", "Cu", "Cu", "Cu", "Cu", "Cu", "Cu", "Cu", "Cu", "Cu", "Cu", "Cu", "Cu", "Cu", "Cu", "Cu", "Cu", "Cu", "Cu", "Cu", "Cu", "Cu", "Cu", "Cu", "Cu", "Cu", "Cu", "Cu", "Cu", "Cu", "Cu", "Cu", "Cu", "Cu", "Cu", "Cu", "P"], "cell": [[7.587539, -2.52918, 0.0], [2.52918, 7.587539, 0.0], [0.0, 0.0, 18.470154]], "positions": [[7.253333, 2.175096, 14.921705], [2.337632, 2.158383, 14.858283], [2.251041, 4.839792, 14.756083], [9.886147, 4.816501, 14.993309], [7.373055, -0.329126, 14.948358], [8.601942, 3.463034, 16.669922], [3.509581, 3.493117, 16.667266], [6.05925, 0.926498, 16.695527], [1.032165, 0.962579, 16.720658], [8.621889, 0.960424, 16.632619], [9.851406, 4.737668, -0.015854], [7.338864, -0.319866, -0.007708], [7.347743, 2.18443, -0.012028], [2.274039, 2.216671, -0.013225], [2.258945, 4.724225, -0.011476], [1.02055, 0.948129, 1.758168], [8.618011, 0.930488, 1.81917], [8.604322, 3.44044, 1.778874], [3.49083, 3.454579, 1.785617], [6.055557, 0.917772, 1.750964], [2.314597, 2.1171, 3.66384], [2.241928, 4.789376, 3.716866], [4.842217, 2.231577, 3.498244], [7.321876, -0.340598, 3.517433], [7.292986, 2.147953, 3.535185], [8.138754, 2.365317, 12.775062], [2.533159, 3.388875, 12.801586], [9.521831, 4.349677, 12.758621], [6.498238, 0.442889, 12.88794], [0.972413, 1.262194, 12.972425], [2.277692, 5.152595, 11.01954], [4.30441, 3.656496, 11.080053], [6.293914, 2.139858, 11.059426], [8.30318, 0.575521, 11.105541], [7.776976, 4.14639, 11.051822], [6.547813, 0.367789, 9.282804], [0.972058, 1.376077, 9.316527], [8.058294, 2.378843, 9.286476], [2.498106, 3.392507, 9.318061], [9.577035, 4.398208, 9.296709], [8.26355, 0.625515, 7.482436], [2.691271, 1.67506, 7.582372], [2.278035, 5.119013, 7.567741], [4.29966, 3.654671, 7.509811], [6.310479, 2.16995, 7.497639], [2.446936, 3.337191, 5.741091], [9.736201, 4.294439, 5.81768], [6.50583, 0.758076, 5.512546], [0.751139, 1.440918, 5.591043], [8.242476, 2.434626, 5.712315], [2.191678, -0.356974, 14.922126], [7.387959, 4.691431, 14.87279], [4.776195, -0.217353, 14.763325], [4.835439, 2.289911, 14.995941], [4.845579, 4.733354, 14.956356], [3.541531, 0.93585, 16.667929], [6.038968, -1.563382, 16.670582], [3.52644, 5.985795, 16.695901], [6.092452, 3.492162, 16.730392], [6.088164, 6.022551, 16.650339], [4.788066, 2.206728, -0.018558], [4.793503, 4.737867, -0.005612], [2.275769, -0.329473, -0.007177], [7.34218, 4.742904, -0.008574], [4.791486, -0.323396, -0.00828], [6.081337, 3.457025, 1.71863], [6.07284, 5.999053, 1.765647], [3.525973, 0.941108, 1.776363], [6.045287, -1.586719, 1.768675], [3.496471, 5.978193, 1.754373], [7.408902, 4.618995, 3.549177], [4.76245, -0.199062, 3.639317], [9.858641, 4.79566, 3.522482], [4.752929, 4.647133, 3.45774], [2.171999, -0.379814, 3.516125], [3.081653, -0.167678, 12.77819], [7.593127, 5.915835, 12.818], [4.455073, 1.823648, 12.763444], [3.978466, 5.493626, 12.88582], [6.030586, 3.790938, 12.984206], [4.801342, 0.087052, 11.022286], [6.809998, -1.408229, 11.083383], [3.780595, 7.184458, 11.057478], [5.794061, 5.635434, 11.095263], [2.733362, 1.606121, 11.042685], [4.072193, 5.412195, 9.276328], [6.061827, 3.925407, 9.250083], [3.043235, -0.168479, 9.256853], [7.558586, 5.917813, 9.252728], [4.5367, 1.881369, 9.274296], [5.849471, 5.674126, 7.34843], [7.834295, 4.179773, 7.44309], [4.828206, 0.10278, 7.434188], [6.84507, -1.401181, 7.552022], [3.783488, 7.184346, 7.561542], [8.21828, 6.056823, 5.469111], [4.388805, 1.904416, 5.789144], [3.948058, 5.299165, 5.679763], [6.077716, 3.599619, 5.479117], [2.813685, 0.151341, 5.763914], [6.050033, 5.831111, 4.920263]]}, "relaxed_by_dft_angstrom": {"symbols": ["Cu", "Cu", "Cu", "Cu", "Cu", "Cu", "Cu", "Cu", "Cu", "Cu", "Cu", "Cu", "Cu", "Cu", "Cu", "Cu", "Cu", "Cu", "Cu", "Cu", "Cu", "Cu", "Cu", "Cu", "Cu", "Cu", "Cu", "Cu", "Cu", "Cu", "Cu", "Cu", "Cu", "Cu", "Cu", "Cu", "Cu", "Cu", "Cu", "Cu", "Cu", "Cu", "Cu", "Cu", "Cu", "Cu", "Cu", "Cu", "Cu", "Cu", "Cu", "Cu", "Cu", "Cu", "Cu", "Cu", "Cu", "Cu", "Cu", "Cu", "Cu", "Cu", "Cu", "Cu", "Cu", "Cu", "Cu", "Cu", "Cu", "Cu", "Cu", "Cu", "Cu", "Cu", "Cu", "Cu", "Cu", "Cu", "Cu", "Cu", "Cu", "Cu", "Cu", "Cu", "Cu", "Cu", "Cu", "Cu", "Cu", "Cu", "Cu", "Cu", "Cu", "Cu", "Cu", "Cu", "Cu", "Cu", "Cu", "Cu", "P"], "cell": [[7.587539, -2.52918, 0.0], [2.52918, 7.587539, 0.0], [0.0, 0.0, 18.470154]], "positions": [[7.249201, 2.175887, 14.919369], [2.332345, 2.161914, 14.861039], [2.251908, 4.833658, 14.757401], [9.880513, 4.813896, 14.994888], [7.368269, -0.331718, 14.951036], [8.597353, 3.463222, 16.66819], [3.511795, 3.494036, 16.66797], [6.054918, 0.925251, 16.695127], [1.031803, 0.957418, 16.720088], [8.61901, 0.958477, 16.627653], [9.847835, 4.736018, -0.016161], [7.340072, -0.321581, -0.013054], [7.347656, 2.179478, -0.015425], [2.273817, 2.217245, -0.01995], [2.25546, 4.722528, -0.016688], [1.01965, 0.947941, 1.749563], [8.616088, 0.92762, 1.820558], [8.601729, 3.43511, 1.773649], [3.48864, 3.452007, 1.776779], [6.058572, 0.913308, 1.744314], [2.312439, 2.132444, 3.65882], [2.22949, 4.787362, 3.714402], [4.841431, 2.222873, 3.497116], [7.325449, -0.352054, 3.520711], [7.282496, 2.138135, 3.540621], [8.142224, 2.368703, 12.776753], [2.534033, 3.385509, 12.79803], [9.527068, 4.351227, 12.758962], [6.501649, 0.441733, 12.887516], [0.972208, 1.270193, 12.968712], [2.28108, 5.156775, 11.01745], [4.303509, 3.654735, 11.078685], [6.293945, 2.143674, 11.062963], [8.305524, 0.579927, 11.105331], [7.781153, 4.145521, 11.050519], [6.552023, 0.371532, 9.286866], [0.971011, 1.378054, 9.317981], [8.059774, 2.379568, 9.288782], [2.500164, 3.392822, 9.321074], [9.578584, 4.403736, 9.295365], [8.268627, 0.628696, 7.485746], [2.694827, 1.676506, 7.588505], [2.281126, 5.120648, 7.573446], [4.301855, 3.656859, 7.511104], [6.31664, 2.17524, 7.49833], [2.45488, 3.33476, 5.745414], [9.730108, 4.300604, 5.816434], [6.519049, 0.749115, 5.523429], [0.757913, 1.441783, 5.598751], [8.247824, 2.43462, 5.712653], [2.187771, -0.358271, 14.919531], [7.380476, 4.698357, 14.876294], [4.773562, -0.224059, 14.763204], [4.832605, 2.28881, 14.996734], [4.841394, 4.732677, 14.959643], [3.538649, 0.934158, 16.66822], [6.038366, -1.563475, 16.674692], [3.524138, 5.986725, 16.699027], [6.090976, 3.490351, 16.733382], [6.084829, 6.020015, 16.649465], [4.786223, 2.204173, -0.02002], [4.792687, 4.737693, -0.003223], [2.277044, -0.332838, -0.004883], [7.339929, 4.742262, -0.006617], [4.787611, -0.327173, -0.006306], [6.080587, 3.452074, 1.718035], [6.069173, 5.992996, 1.774379], [3.524922, 0.939426, 1.776203], [6.044717, -1.58872, 1.76893], [3.494924, 5.975804, 1.75457], [7.413029, 4.605554, 3.547454], [4.781175, -0.209324, 3.621767], [9.856811, 4.790542, 3.519228], [4.736651, 4.634899, 3.456891], [2.167537, -0.364759, 3.515269], [3.08161, -0.166853, 12.778816], [7.594801, 5.91338, 12.815376], [4.457762, 1.821857, 12.765597], [3.98169, 5.488226, 12.884137], [6.030284, 3.797583, 12.984149], [4.80201, 0.089263, 11.021655], [6.807803, -1.40741, 11.084084], [3.78083, 7.18455, 11.056155], [5.796898, 5.636183, 11.099848], [2.737194, 1.601313, 11.040536], [4.076796, 5.414233, 9.273876], [6.063392, 3.92955, 9.250558], [3.042587, -0.171345, 9.254547], [7.559569, 5.920037, 9.252972], [4.539318, 1.884038, 9.275694], [5.853883, 5.678661, 7.338397], [7.838115, 4.178273, 7.450615], [4.830706, 0.111676, 7.447005], [6.844742, -1.393897, 7.550019], [3.782729, 7.189179, 7.556703], [8.193323, 6.054596, 5.484031], [4.405721, 1.913137, 5.792339], [3.946808, 5.306973, 5.687644], [6.08285, 3.614953, 5.488996], [2.832898, 0.159916, 5.770017], [6.034659, 5.841328, 4.880243]]}}, {"cell": "Σ5(100) twist boundary with one P", "site": "in place of one Cu, 0.3 Å from site 1, with like sites only 2.35 Å apart, 9 neighbours at 2.28–2.48 Å and the next at 3.13", "energy_from_the_grain_eV": -0.592, "k_mesh": [4, 4, 2], "energy_eV": -657244.9824416526, "stress_GPa": [[1.8623, 0.0164, 0.1265], [0.0164, 1.8586, 0.4832], [0.1265, 0.4832, 0.1744]], "total_site_moment_bohr_magnetons": 0.0, "start_made_by": "relaxation in the learned potential PET-OMat", "start_angstrom": {"symbols": ["Cu", "Cu", "Cu", "Cu", "Cu", "Cu", "Cu", "Cu", "Cu", "Cu", "Cu", "Cu", "Cu", "Cu", "Cu", "Cu", "Cu", "Cu", "Cu", "Cu", "Cu", "Cu", "Cu", "Cu", "Cu", "Cu", "Cu", "Cu", "Cu", "Cu", "Cu", "Cu", "Cu", "Cu", "Cu", "Cu", "Cu", "Cu", "Cu", "Cu", "Cu", "Cu", "Cu", "Cu", "Cu", "Cu", "Cu", "Cu", "Cu", "Cu", "Cu", "Cu", "Cu", "P", "Cu", "Cu", "Cu", "Cu", "Cu", "Cu", "Cu", "Cu", "Cu", "Cu", "Cu", "Cu", "Cu", "Cu", "Cu", "Cu", "Cu", "Cu", "Cu", "Cu", "Cu", "Cu", "Cu", "Cu", "Cu", "Cu", "Cu", "Cu", "Cu", "Cu", "Cu", "Cu", "Cu", "Cu", "Cu", "Cu", "Cu", "Cu", "Cu", "Cu", "Cu", "Cu", "Cu", "Cu", "Cu", "Cu"], "cell": [[7.587539, -2.52918, 0.0], [2.52918, 7.587539, 0.0], [0.0, 0.0, 18.470154]], "positions": [[7.098385, 2.239716, 14.843327], [2.358737, 2.146874, 14.850059], [2.169434, 4.901031, 14.727342], [9.836806, 4.882218, 14.977744], [7.423287, -0.278048, 14.937893], [8.562759, 3.515363, 16.663176], [3.461815, 3.523572, 16.700561], [6.049445, 0.96228, 16.717491], [1.013411, 0.995107, 16.726111], [8.586304, 1.028765, 16.634802], [9.826376, 4.788452, 0.006374], [7.310325, -0.258022, 0.010434], [7.327304, 2.24949, 0.023943], [2.245462, 2.273162, 0.023155], [2.240142, 4.791163, 0.009319], [0.99808, 1.00881, 1.757731], [8.590488, 1.027486, 1.845072], [8.586379, 3.518769, 1.82466], [3.48163, 3.556517, 1.815356], [6.035992, 0.980732, 1.807217], [2.284956, 2.222999, 3.596431], [2.24777, 4.883596, 3.7611], [4.784001, 2.349126, 3.508951], [7.362383, -0.271, 3.539467], [7.223632, 2.238508, 3.593935], [8.163702, 2.320558, 12.742977], [2.558437, 3.390947, 12.789817], [9.578067, 4.291017, 12.741094], [6.584031, 0.36826, 12.817498], [1.014581, 1.224148, 12.968351], [2.32655, 5.106373, 10.977578], [4.350116, 3.603944, 11.08061], [6.333238, 2.097263, 11.050704], [8.37491, 0.526007, 11.052168], [7.848049, 4.104913, 11.007998], [6.618435, 0.304051, 9.249156], [1.048008, 1.318492, 9.253946], [8.113712, 2.309521, 9.249812], [2.567829, 3.320874, 9.253147], [9.639818, 4.360329, 9.238938], [8.374783, 0.51604, 7.43104], [2.780782, 1.559217, 7.458224], [2.321117, 5.085596, 7.512391], [4.34757, 3.592875, 7.434882], [6.350043, 2.081512, 7.456587], [2.602291, 3.343438, 5.687138], [9.581683, 4.276156, 5.75054], [6.558589, 0.370051, 5.659878], [1.009562, 1.226705, 5.50914], [8.180974, 2.291076, 5.736945], [2.140084, -0.421979, 14.875772], [7.347209, 4.778606, 14.887765], [4.802549, -0.190461, 14.749824], [4.745028, 2.238588, 15.198273], [4.793658, 4.621133, 14.917623], [3.501788, 0.930066, 16.706523], [6.02042, -1.512181, 16.686211], [3.48665, 6.014095, 16.684698], [6.061191, 3.523155, 16.751913], [6.041901, 6.038694, 16.643967], [4.764257, 2.25259, 0.058316], [4.77391, 4.799135, 0.020494], [2.25364, -0.286813, 0.015087], [7.313523, 4.796, 0.009454], [4.767935, -0.282537, 0.023214], [6.067322, 3.54243, 1.760517], [6.061432, 6.080866, 1.843038], [3.516283, 0.981166, 1.828677], [6.018194, -1.513667, 1.808841], [3.500545, 6.049767, 1.804699], [7.344965, 4.752771, 3.596895], [4.778585, -0.179135, 3.758488], [9.841631, 4.881718, 3.522866], [4.831877, 4.786607, 3.539445], [2.163832, -0.292911, 3.592837], [3.151387, -0.188115, 12.768466], [7.683039, 5.906062, 12.800357], [4.563944, 1.85853, 12.964366], [4.036749, 5.475715, 12.842744], [6.136832, 3.873692, 12.895669], [4.855245, 0.086287, 11.021381], [6.877823, -1.458778, 11.042638], [3.832017, 7.161871, 11.03355], [5.849771, 5.614804, 11.056327], [2.821875, 1.586549, 11.075785], [4.100198, 5.362421, 9.248979], [6.089034, 3.845103, 9.249711], [3.066912, -0.201011, 9.255874], [7.615747, 5.868963, 9.253464], [4.578463, 1.834696, 9.24548], [5.845609, 5.578594, 7.431199], [7.835074, 4.088439, 7.467623], [4.848671, 0.033209, 7.50591], [6.877138, -1.465351, 7.441045], [3.825446, 7.141687, 7.459299], [7.662646, 5.870912, 5.689544], [4.524881, 1.749831, 5.738417], [4.028924, 5.431097, 5.660098], [6.06932, 3.758643, 5.509879], [3.124497, -0.238023, 5.732521]]}, "relaxed_by_dft_angstrom": {"symbols": ["Cu", "Cu", "Cu", "Cu", "Cu", "Cu", "Cu", "Cu", "Cu", "Cu", "Cu", "Cu", "Cu", "Cu", "Cu", "Cu", "Cu", "Cu", "Cu", "Cu", "Cu", "Cu", "Cu", "Cu", "Cu", "Cu", "Cu", "Cu", "Cu", "Cu", "Cu", "Cu", "Cu", "Cu", "Cu", "Cu", "Cu", "Cu", "Cu", "Cu", "Cu", "Cu", "Cu", "Cu", "Cu", "Cu", "Cu", "Cu", "Cu", "Cu", "Cu", "Cu", "Cu", "P", "Cu", "Cu", "Cu", "Cu", "Cu", "Cu", "Cu", "Cu", "Cu", "Cu", "Cu", "Cu", "Cu", "Cu", "Cu", "Cu", "Cu", "Cu", "Cu", "Cu", "Cu", "Cu", "Cu", "Cu", "Cu", "Cu", "Cu", "Cu", "Cu", "Cu", "Cu", "Cu", "Cu", "Cu", "Cu", "Cu", "Cu", "Cu", "Cu", "Cu", "Cu", "Cu", "Cu", "Cu", "Cu", "Cu"], "cell": [[7.587539, -2.52918, 0.0], [2.52918, 7.587539, 0.0], [0.0, 0.0, 18.470154]], "positions": [[7.113456, 2.2433, 14.852135], [2.353123, 2.152198, 14.857777], [2.169129, 4.90606, 14.723365], [9.837666, 4.886978, 14.975371], [7.425029, -0.279853, 14.939828], [8.564628, 3.515538, 16.666113], [3.461844, 3.527526, 16.699646], [6.049766, 0.963107, 16.718966], [1.012121, 0.996149, 16.734645], [8.587613, 1.027319, 16.636148], [9.823951, 4.787164, 0.009906], [7.308819, -0.256918, 0.016274], [7.328565, 2.24695, 0.021663], [2.246385, 2.275997, 0.023521], [2.241606, 4.790987, 0.0152], [0.9951, 1.009273, 1.760411], [8.58958, 1.024111, 1.84792], [8.586627, 3.51485, 1.829219], [3.48641, 3.55738, 1.813293], [6.033414, 0.980788, 1.80653], [2.2844, 2.226306, 3.592533], [2.249913, 4.877082, 3.760138], [4.784064, 2.347694, 3.51149], [7.357921, -0.273364, 3.540043], [7.22421, 2.236493, 3.592544], [8.162874, 2.318693, 12.742241], [2.557648, 3.388277, 12.785752], [9.580765, 4.288023, 12.739438], [6.58239, 0.362682, 12.816796], [1.018872, 1.229159, 12.96445], [2.324774, 5.105307, 10.970592], [4.34854, 3.602988, 11.077503], [6.333858, 2.094812, 11.048842], [8.374287, 0.526527, 11.049764], [7.848226, 4.102109, 11.006594], [6.620121, 0.303143, 9.248453], [1.04746, 1.318617, 9.251087], [8.111052, 2.308901, 9.247395], [2.566651, 3.318421, 9.251187], [9.639731, 4.362316, 9.237697], [8.374696, 0.519774, 7.429311], [2.780733, 1.556269, 7.459992], [2.319242, 5.084985, 7.514403], [4.34567, 3.592358, 7.4357], [6.348788, 2.082121, 7.457706], [2.59964, 3.340286, 5.690356], [9.586488, 4.275641, 5.753178], [6.558125, 0.373081, 5.659176], [1.011404, 1.231625, 5.510586], [8.179052, 2.298502, 5.736044], [2.135565, -0.414916, 14.875873], [7.352177, 4.785576, 14.89137], [4.805085, -0.192513, 14.75358], [4.751351, 2.250411, 15.187815], [4.796983, 4.642198, 14.925445], [3.50203, 0.93372, 16.708647], [6.022075, -1.510214, 16.691466], [3.48698, 6.018017, 16.689631], [6.060905, 3.525647, 16.754206], [6.044329, 6.045189, 16.645057], [4.762572, 2.252227, 0.057882], [4.775849, 4.8007, 0.017723], [2.254307, -0.284978, 0.020567], [7.31467, 4.794372, 0.01286], [4.766051, -0.282466, 0.02419], [6.066824, 3.538628, 1.758385], [6.060801, 6.077914, 1.845087], [3.513127, 0.982116, 1.828111], [6.016961, -1.516321, 1.810919], [3.502149, 6.052316, 1.806953], [7.342461, 4.751614, 3.596383], [4.776486, -0.184048, 3.7532], [9.840564, 4.879505, 3.526811], [4.831054, 4.7863, 3.537242], [2.163735, -0.291328, 3.595173], [3.14681, -0.192661, 12.767425], [7.677401, 5.903292, 12.798775], [4.561542, 1.848382, 12.946548], [4.037077, 5.468342, 12.836195], [6.135387, 3.868549, 12.898183], [4.853665, 0.082847, 11.017482], [6.876671, -1.460234, 11.04222], [3.830652, 7.15951, 11.028194], [5.849794, 5.612018, 11.054832], [2.819424, 1.58353, 11.071978], [4.101446, 5.360076, 9.245231], [6.088134, 3.845092, 9.249351], [3.065209, -0.205269, 9.253811], [7.617137, 5.867376, 9.252505], [4.577066, 1.834453, 9.243529], [5.848845, 5.579462, 7.429769], [7.836365, 4.089651, 7.469446], [4.849117, 0.032895, 7.507902], [6.878633, -1.463454, 7.439777], [3.826187, 7.139341, 7.458322], [7.666699, 5.869969, 5.689716], [4.524149, 1.749507, 5.73906], [4.029956, 5.426812, 5.660046], [6.067365, 3.760749, 5.511447], [3.125583, -0.238075, 5.732731]]}}, {"cell": "Σ5(100) twist boundary with one P", "site": "interstitial, with like sites only 2.59 Å apart, 9 neighbours at 2.18–2.51 Å and the next at 3.22", "energy_from_the_grain_eV": -0.274, "k_mesh": [4, 4, 2], "energy_eV": -663875.8697546462, "stress_GPa": [[-0.1625, -0.1294, 0.1677], [-0.1294, -0.1873, 0.4425], [0.1677, 0.4425, -0.8821]], "total_site_moment_bohr_magnetons": 0.0, "start_made_by": "relaxation in the learned potential PET-OMat", "start_angstrom": {"symbols": ["Cu", "Cu", "Cu", "Cu", "Cu", "Cu", "Cu", "Cu", "Cu", "Cu", "Cu", "Cu", "Cu", "Cu", "Cu", "Cu", "Cu", "Cu", "Cu", "Cu", "Cu", "Cu", "Cu", "Cu", "Cu", "Cu", "Cu", "Cu", "Cu", "Cu", "Cu", "Cu", "Cu", "Cu", "Cu", "Cu", "Cu", "Cu", "Cu", "Cu", "Cu", "Cu", "Cu", "Cu", "Cu", "Cu", "Cu", "Cu", "Cu", "Cu", "Cu", "Cu", "Cu", "Cu", "Cu", "Cu", "Cu", "Cu", "Cu", "Cu", "Cu", "Cu", "Cu", "Cu", "Cu", "Cu", "Cu", "Cu", "Cu", "Cu", "Cu", "Cu", "Cu", "Cu", "Cu", "Cu", "Cu", "Cu", "Cu", "Cu", "Cu", "Cu", "Cu", "Cu", "Cu", "Cu", "Cu", "Cu", "Cu", "Cu", "Cu", "Cu", "Cu", "Cu", "Cu", "Cu", "Cu", "Cu", "Cu", "Cu", "P"], "cell": [[7.587539, -2.52918, 0.0], [2.52918, 7.587539, 0.0], [0.0, 0.0, 18.470154]], "positions": [[7.236593, 2.250225, 14.906638], [2.123114, 2.275635, 14.965482], [2.243302, 4.869791, 14.755317], [9.709996, 4.865587, 15.005254], [7.242295, -0.270007, 15.017385], [8.501443, 3.524227, 16.7028], [3.444438, 3.540162, 16.661989], [5.958281, 1.046794, 16.704902], [0.913514, 1.008089, 16.761614], [8.518743, 1.044513, 16.693528], [9.749628, 4.804604, 0.030601], [7.235803, -0.217445, 0.018458], [7.243087, 2.287141, 0.020285], [2.191324, 2.296873, 0.006029], [2.174714, 4.809456, 0.015151], [0.935971, 1.029139, 1.742377], [8.515482, 1.059608, 1.826432], [8.505157, 3.537136, 1.820234], [3.416958, 3.581824, 1.791523], [5.959205, 1.027855, 1.798665], [2.19579, 2.271549, 3.548635], [2.224056, 4.909393, 3.73206], [4.682736, 2.383088, 3.513348], [7.298227, -0.259899, 3.500131], [7.149815, 2.256945, 3.611899], [8.356155, 2.323971, 12.758723], [2.625424, 3.237713, 12.798531], [9.863983, 4.186623, 12.744533], [6.576569, 0.675971, 12.93238], [0.804645, 1.370517, 13.007298], [2.392757, 5.08171, 10.903462], [4.423985, 3.627085, 10.866955], [6.532309, 2.118395, 10.913288], [8.454168, 0.526173, 11.023681], [7.990707, 4.160268, 11.079704], [6.717396, 0.28019, 9.221904], [1.148306, 1.285847, 9.215587], [8.227245, 2.326003, 9.181327], [2.638709, 3.317316, 9.156311], [9.747503, 4.360472, 9.222688], [8.480677, 0.50403, 7.38048], [2.885674, 1.54432, 7.411233], [2.415782, 5.088429, 7.461859], [4.45274, 3.590181, 7.414491], [6.466961, 2.079125, 7.42872], [2.737635, 3.33822, 5.62482], [9.722008, 4.26159, 5.710999], [6.667392, 0.369357, 5.653376], [1.073179, 1.246808, 5.48632], [8.268938, 2.293331, 5.696636], [2.006113, -0.319844, 14.90435], [7.259599, 4.75364, 14.959774], [4.758343, -0.213641, 14.932694], [4.703452, 2.302826, 14.743827], [4.751921, 4.764713, 14.961493], [3.44236, 1.025269, 16.651427], [5.943592, -1.500977, 16.755626], [3.412717, 6.047514, 16.709897], [5.963934, 3.519512, 16.706434], [5.957224, 6.09131, 16.684769], [4.690867, 2.289691, 0.016142], [4.702521, 4.820315, 0.007531], [2.187825, -0.250352, 0.00672], [7.22089, 4.819566, 0.010521], [4.68632, -0.220672, 0.003795], [5.985668, 3.556897, 1.753101], [5.979884, 6.122021, 1.82098], [3.448321, 1.01403, 1.821271], [5.936852, -1.471609, 1.773409], [3.434659, 6.07853, 1.797477], [7.251989, 4.799656, 3.540001], [4.7501, -0.149164, 3.721182], [9.736301, 4.913127, 3.491143], [4.77254, 4.804872, 3.510111], [2.084621, -0.268383, 3.608382], [3.520438, -1.467824, 13.301407], [8.373019, 5.961307, 13.124856], [3.16336, 0.819224, 13.212994], [4.023045, 5.177044, 12.723383], [6.234771, 3.713914, 12.953307], [4.886622, -0.041622, 11.18], [6.999581, -1.470873, 10.997348], [4.040848, 7.160127, 11.121487], [5.951697, 5.553705, 10.987863], [2.893017, 1.590809, 10.917984], [4.190191, 5.394024, 9.188087], [6.235361, 3.863186, 9.174513], [3.189489, -0.228203, 9.225717], [7.733826, 5.872044, 9.245965], [4.699801, 1.785766, 9.171], [5.968404, 5.583817, 7.382207], [7.954927, 4.106605, 7.403638], [4.957298, 4.8e-05, 7.460361], [6.979291, -1.478927, 7.412971], [3.932522, 7.145565, 7.423415], [7.805191, 5.870574, 5.605088], [4.659197, 1.732925, 5.735024], [4.140704, 5.422328, 5.666], [6.136059, 3.775559, 5.490374], [3.213302, -0.238434, 5.68552], [4.784575, 2.025929, 12.397035]]}, "relaxed_by_dft_angstrom": {"symbols": ["Cu", "Cu", "Cu", "Cu", "Cu", "Cu", "Cu", "Cu", "Cu", "Cu", "Cu", "Cu", "Cu", "Cu", "Cu", "Cu", "Cu", "Cu", "Cu", "Cu", "Cu", "Cu", "Cu", "Cu", "Cu", "Cu", "Cu", "Cu", "Cu", "Cu", "Cu", "Cu", "Cu", "Cu", "Cu", "Cu", "Cu", "Cu", "Cu", "Cu", "Cu", "Cu", "Cu", "Cu", "Cu", "Cu", "Cu", "Cu", "Cu", "Cu", "Cu", "Cu", "Cu", "Cu", "Cu", "Cu", "Cu", "Cu", "Cu", "Cu", "Cu", "Cu", "Cu", "Cu", "Cu", "Cu", "Cu", "Cu", "Cu", "Cu", "Cu", "Cu", "Cu", "Cu", "Cu", "Cu", "Cu", "Cu", "Cu", "Cu", "Cu", "Cu", "Cu", "Cu", "Cu", "Cu", "Cu", "Cu", "Cu", "Cu", "Cu", "Cu", "Cu", "Cu", "Cu", "Cu", "Cu", "Cu", "Cu", "Cu", "P"], "cell": [[7.587539, -2.52918, 0.0], [2.52918, 7.587539, 0.0], [0.0, 0.0, 18.470154]], "positions": [[7.235687, 2.251524, 14.904932], [2.126805, 2.279008, 14.969184], [2.240235, 4.869224, 14.761798], [9.712757, 4.868424, 15.004815], [7.246064, -0.272504, 15.017029], [8.501936, 3.522763, 16.703435], [3.444108, 3.543425, 16.665295], [5.96301, 1.0465, 16.705079], [0.911158, 1.012154, 16.770478], [8.518335, 1.045301, 16.696914], [9.748193, 4.802159, 0.031855], [7.234829, -0.214321, 0.020935], [7.245616, 2.286413, 0.023032], [2.191171, 2.299735, 0.009376], [2.174459, 4.808323, 0.020719], [0.93491, 1.029004, 1.740198], [8.514422, 1.056571, 1.828331], [8.505589, 3.535786, 1.822435], [3.419674, 3.583916, 1.791232], [5.95821, 1.027191, 1.798989], [2.198405, 2.275715, 3.546297], [2.222088, 4.905729, 3.731847], [4.684044, 2.38423, 3.512723], [7.296286, -0.26386, 3.501048], [7.149821, 2.254784, 3.612544], [8.36279, 2.320022, 12.758455], [2.623465, 3.235126, 12.793323], [9.861426, 4.181004, 12.743839], [6.581747, 0.665658, 12.92654], [0.808682, 1.358537, 13.010208], [2.387578, 5.080267, 10.893314], [4.424441, 3.633975, 10.859631], [6.542206, 2.121887, 10.911907], [8.452817, 0.524786, 11.022701], [7.991082, 4.162275, 11.073522], [6.71702, 0.278955, 9.219988], [1.147768, 1.286802, 9.207873], [8.225434, 2.326794, 9.17429], [2.636371, 3.312646, 9.156482], [9.746201, 4.365057, 9.22031], [8.477025, 0.507727, 7.378929], [2.888081, 1.540337, 7.411939], [2.414692, 5.090405, 7.461102], [4.450048, 3.588539, 7.419295], [6.461122, 2.078571, 7.429301], [2.729661, 3.335644, 5.632116], [9.723125, 4.261806, 5.706796], [6.664745, 0.370771, 5.651153], [1.07883, 1.251145, 5.485121], [8.264518, 2.297684, 5.698792], [2.017764, -0.306178, 14.930094], [7.254398, 4.752923, 14.96876], [4.762432, -0.218533, 14.940709], [4.707291, 2.304903, 14.750321], [4.748797, 4.771774, 14.964051], [3.445156, 1.029502, 16.652513], [5.946459, -1.503067, 16.758934], [3.411095, 6.049354, 16.716496], [5.961004, 3.516729, 16.708775], [5.959838, 6.089097, 16.688267], [4.689598, 2.288323, 0.019049], [4.70271, 4.822654, 0.009404], [2.19101, -0.249037, 0.006137], [7.220844, 4.815648, 0.010585], [4.687487, -0.220556, 0.00278], [5.985198, 3.554785, 1.751008], [5.981723, 6.119734, 1.818657], [3.44636, 1.014535, 1.821261], [5.937036, -1.47343, 1.770708], [3.435845, 6.080422, 1.798601], [7.25332, 4.797543, 3.537073], [4.746288, -0.150305, 3.719546], [9.737647, 4.913772, 3.491494], [4.775162, 4.805967, 3.509521], [2.087127, -0.266261, 3.607576], [3.511543, -1.466699, 13.312297], [8.3661, 5.950894, 13.127126], [3.171979, 0.821927, 13.231072], [4.018853, 5.174662, 12.720948], [6.239321, 3.718157, 12.951054], [4.89921, -0.038031, 11.159575], [7.000637, -1.470061, 11.000822], [4.024402, 7.150955, 11.098697], [5.955136, 5.559141, 10.994726], [2.882997, 1.585982, 10.927229], [4.19231, 5.394386, 9.181449], [6.237183, 3.866948, 9.173615], [3.189244, -0.228593, 9.22317], [7.734313, 5.872076, 9.237398], [4.697388, 1.785929, 9.175394], [5.967852, 5.585432, 7.376389], [7.957066, 4.10885, 7.401759], [4.958056, 0.003496, 7.45641], [6.980256, -1.47681, 7.403328], [3.930432, 7.143422, 7.41831], [7.801321, 5.869468, 5.602366], [4.656503, 1.736395, 5.73129], [4.138032, 5.41665, 5.663937], [6.138637, 3.777397, 5.49389], [3.210373, -0.238105, 5.686737], [4.786252, 2.025613, 12.386891]]}}], "run_times": ["r²SCAN equation of state in the DFT code (1 atoms): 16 s on 16 vCPUs (Intel Xeon).", "vibrations with the learned potential PET-OMat (108 atoms): 66 s on 16 vCPUs (Intel Xeon).", "search for sites, and vibrations, with the learned potential PET-OMat, 4 runs (88 to 108 atoms): 131 to 261 s each on 16 vCPUs (AMD EPYC, Intel Xeon).", "r²SCAN relaxation, 15 runs (88 to 108 atoms): 35 to 573 s each on 16 vCPUs (AMD EPYC, Intel Xeon).", "search for the boundary's structure with the learned potential PET-OMat, 3 runs (88 to 100 atoms): 44 to 54 s each on 16 vCPUs (Intel Xeon)."]}